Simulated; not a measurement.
{"material": "Y in Au at 900 K", "family": "solutes at the grain boundaries of liners, plugs and other chip metals", "design": {"metal": "Au", "solute": "Y", "kelvin": 900}, "subject": "A solute's segregation to high-angle grain boundaries of a metal", "method": "The DFT code: r²SCAN with PAW at 420 eV and Gaussian smearing of 0.2 eV, extrapolated to none, with spin where the host is Co, and a starting spin on solutes that may keep one. One solute lies in a crystal of 96 to 128 atoms, or at one of three high-angle boundaries in a periodic bicrystal of 80 to 112. The learned potential PET-OMat (or PET-MAD, for Ti, and for O and F in Co, Mo and W) picks up to four sites at each, and DFT relaxes them. The boundaries' widths, the harmonic vibrations and the thermal expansion come from such a potential. White and Coghlan's isotherm combines the sites. Each energy is corrected, from DFT's stress, for the strain that the cell would release if the grain could swell or the boundary widen. The boundary's stiffness is the potential's.", "check_against_measurements": {"summary": "No usable free energy of one solute was found measured in any of these metals, so the checks are on others. On fourteen pairs in Cu, Ni, Al, Pt and Nb, the change between two solutes was 0.28 eV off, against 0.46 for predicting no change, and on ten in Fe it was 0.55 against 0.35, mostly since P and S were 1.1 and 0.7 eV too strong, with nearly every large change in the right direction. The measured values were about 0.6 of ours, so the error grows with the strength. Four pairs in hcp metals were checked, which is too few for a verdict. Ca and Y in Mg (−0.37 and −0.25 eV) were near the −0.32 and −0.27 that we derived from single boundaries' profiles (Mouhib 2024, whose own value from the peak is about −0.16, and Robson 2016). Co and Cr in Zr were too strong by 1.2 and 0.5 eV, against tracer diffusion's −0.07 and 0 (Corvalán Moya 2007), and the cause is unchecked. In an as-grown Ru film, which needn't be at equilibrium, one impurity that segregates in our calculation wasn't enriched at the boundaries (Wang and co-workers). Nothing checks the deepest site or the added volume, and the clean boundaries' energies, which the reports print, failed a check against hot metals, by threefold in W and Mo.", "properties": {"free energy of segregation to the boundaries": {"bar": "unchecked", "least_change_taken_as_resolved": "0.7 eV"}}, "failed": {"a clean boundary's energy": "an error in a change of 0.60 in the logarithm, against a bar of 0.30 and 0.50 for predicting no change"}}, "limits": "Three ordered boundaries stand for a polycrystal's. The sites fill independently, so solutes neither attract nor repel one another, beyond their own images 5 to 10 Å away. Whether the solute would dissolve or precipitate isn't tested. A site is set aside if the boundary rebuilds around it and stays so without the solute. In the small cell one grain can slide about 1 Å towards a solute. Such sites are kept, and their number is rough. A solute with no preference comes out near −0.05 eV, since the sites that are counted can make several monolayers. The boundaries in Ti, hcp Co and Au include twins or other boundaries of low energy, since some that are more general rebuild in the potential. r²SCAN in the DFT code gives hcp Co a fault of −75 mJ/m², against a measured 27 (Korner 1983), and magnetises Pd, which is held nonmagnetic here. The causes are unchecked. A solute with spin starts from one state in each cell, and no lower one is sought. In test cells of non-magnetic metals, of which only Cu's had a grain boundary, other starts lowered none by more than 0.13 eV, except Co in Au (0.7 eV). At the twist boundaries of Ti and hcp Co, the k-mesh lacks some of the cell's symmetry along its long axis, which the DFT code may warn of. The effect wasn't measured.", "values": [{"property": "volume that one dissolved atom adds", "value": 8.542, "unit": "Å³"}, {"property": "free energy of segregation to the boundaries", "value": -0.36, "unit": "eV"}, {"property": "segregation energy at the deepest site that was calculated", "value": -0.602, "unit": "eV"}], "free_energy_of_segregation_eV_by_kelvin": {"400": -0.346, "500": -0.349, "600": -0.353, "700": -0.356, "800": -0.358, "900": -0.36}, "report": "Au is fcc here, with a = 4.124 Å and a bulk modulus of 153 GPa.\nIn the grain, Y (in place of one Au, 12 neighbours at 2.96 Å and the next at 4.11) changes the volume by +8.54 Å³, or +49% of one Au atom's. The learned potential PET-OMat relaxed that cell, and r²SCAN's forces on it were too small to ask for a further step.\nThe energy to move one Y from the grain to each site, without vibrations, so that a negative one attracts it. The learned potential PET-OMat picked and first relaxed these sites, and r²SCAN in the DFT code relaxed them further wherever its forces asked for that. A site's number names a place in that clean boundary, and is the same for every solute in this metal. Its count can take in other sites that are nearly alike.\n  Σ9(221) tilt, clean 0.28 J/m² at 0 K:\n    -0.36 eV, counted as 7.8 sites/nm² (in place of one Au, 0.5 Å from site 3, with like sites only 2.92 Å apart, 15 neighbours at 2.84–3.85 Å and the next at 4.20)\n    -0.27 eV, counted as 3.9 sites/nm² (in place of one Au, 0.2 Å from site 10, with like sites only 2.92 Å apart, 12 neighbours at 2.90–3.02 Å and the next at 3.93)\n    -0.23 eV, counted as 3.9 sites/nm² (in place of one Au, 0.2 Å from site 4, with like sites only 2.92 Å apart, 12 neighbours at 2.91–3.28 Å and the next at 3.77)\n  Σ11(113) tilt, clean 0.12 J/m² at 0 K:\n    -0.29 eV, counted as 7.1 sites/nm² (in place of one Au, 0.1 Å from site 3, with like sites only 2.92 Å apart, 12 neighbours at 2.94–3.06 Å and the next at 4.05)\n    -0.12 eV, counted as 14.2 sites/nm² (in place of one Au, 0.0 Å from site 2, with like sites only 2.92 Å apart, 12 neighbours at 2.92–2.99 Å and the next at 4.05)\n    -0.06 eV, counted as 7.1 sites/nm² (in place of one Au, 0.0 Å from site 4, with like sites only 2.86 Å apart, 12 neighbours at 2.93–2.99 Å and the next at 4.03)\n  Σ5(100) twist, clean 0.32 J/m² at 0 K:\n    -0.60 eV, counted as 4.7 sites/nm² (in place of one Au, with the grains slid, 12 neighbours at 3.03–3.08 Å and the next at 4.01)\n    -0.28 eV, counted as 9.4 sites/nm² (in place of one Au, 0.1 Å from site 3, 12 neighbours at 2.92–3.07 Å and the next at 3.93)\n    -0.25 eV, counted as 9.4 sites/nm² (in place of one Au, 0.1 Å from site 4, with like sites only 2.85 Å apart, 12 neighbours at 2.92–3.06 Å and the next at 3.92)\n    Sites set aside, since the metal stayed rebuilt in the potential once the solute was gone: 3.\nTo the three boundaries together, at 900 K and a quarter of a monolayer, the free energy of segregation is -0.36 eV. It would be -0.35 without the vibrations and thermal expansion, which are the learned potential's, on the structures that it relaxed.", "cells": [{"cell": "clean grain", "dft_version": "0.2.0", "k_mesh": [6, 6, 6], "energy_eV": -1421658.4147126144, "stress_GPa": [[-0.0061, 0.0, 0.0], [0.0, -0.0061, 0.0], [0.0, 0.0, -0.0061]], "total_site_moment_bohr_magnetons": 0.0, "start_made_by": "the ideal lattice", "start_angstrom": {"symbols": ["Au", "Au", "Au", "Au", "Au", "Au", "Au", "Au", "Au", "Au", "Au", "Au", "Au", "Au", "Au", "Au", "Au", "Au", "Au", "Au", "Au", "Au", "Au", "Au", "Au", "Au", "Au", "Au", "Au", "Au", "Au", "Au", "Au", "Au", "Au", "Au", "Au", "Au", "Au", "Au", "Au", "Au", "Au", "Au", "Au", "Au", "Au", "Au", "Au", "Au", "Au", "Au", "Au", "Au", "Au", "Au", "Au", "Au", "Au", "Au", "Au", "Au", "Au", "Au", "Au", "Au", "Au", "Au", "Au", "Au", "Au", "Au", "Au", "Au", "Au", "Au", "Au", "Au", "Au", "Au", "Au", "Au", "Au", "Au", "Au", "Au", "Au", "Au", "Au", "Au", "Au", "Au", "Au", "Au", "Au", "Au", "Au", "Au", "Au", "Au", "Au", "Au", "Au", "Au", "Au", "Au", "Au", "Au"], "cell": [[12.3729, 0.0, 0.0], [0.0, 12.3729, 0.0], [0.0, 0.0, 12.3729]], "positions": [[0.0, 0.0, 0.0], [0.0, 2.06215, 2.06215], [2.06215, 0.0, 2.06215], [2.06215, 2.06215, 0.0], [0.0, 0.0, 4.1243], [0.0, 2.06215, 6.18645], [2.06215, 0.0, 6.18645], [2.06215, 2.06215, 4.1243], [0.0, 0.0, 8.2486], [0.0, 2.06215, 10.31075], [2.06215, 0.0, 10.31075], [2.06215, 2.06215, 8.2486], [0.0, 4.1243, 0.0], [0.0, 6.18645, 2.06215], [2.06215, 4.1243, 2.06215], [2.06215, 6.18645, 0.0], [0.0, 4.1243, 4.1243], [0.0, 6.18645, 6.18645], [2.06215, 4.1243, 6.18645], [2.06215, 6.18645, 4.1243], [0.0, 4.1243, 8.2486], [0.0, 6.18645, 10.31075], [2.06215, 4.1243, 10.31075], [2.06215, 6.18645, 8.2486], [0.0, 8.2486, 0.0], [0.0, 10.31075, 2.06215], [2.06215, 8.2486, 2.06215], [2.06215, 10.31075, 0.0], [0.0, 8.2486, 4.1243], [0.0, 10.31075, 6.18645], [2.06215, 8.2486, 6.18645], [2.06215, 10.31075, 4.1243], [0.0, 8.2486, 8.2486], [0.0, 10.31075, 10.31075], [2.06215, 8.2486, 10.31075], [2.06215, 10.31075, 8.2486], [4.1243, 0.0, 0.0], [4.1243, 2.06215, 2.06215], [6.18645, 0.0, 2.06215], [6.18645, 2.06215, 0.0], [4.1243, 0.0, 4.1243], [4.1243, 2.06215, 6.18645], [6.18645, 0.0, 6.18645], [6.18645, 2.06215, 4.1243], [4.1243, 0.0, 8.2486], [4.1243, 2.06215, 10.31075], [6.18645, 0.0, 10.31075], [6.18645, 2.06215, 8.2486], [4.1243, 4.1243, 0.0], [4.1243, 6.18645, 2.06215], [6.18645, 4.1243, 2.06215], [6.18645, 6.18645, 0.0], [4.1243, 4.1243, 4.1243], [4.1243, 6.18645, 6.18645], [6.18645, 4.1243, 6.18645], [6.18645, 6.18645, 4.1243], [4.1243, 4.1243, 8.2486], [4.1243, 6.18645, 10.31075], [6.18645, 4.1243, 10.31075], [6.18645, 6.18645, 8.2486], [4.1243, 8.2486, 0.0], [4.1243, 10.31075, 2.06215], [6.18645, 8.2486, 2.06215], [6.18645, 10.31075, 0.0], [4.1243, 8.2486, 4.1243], [4.1243, 10.31075, 6.18645], [6.18645, 8.2486, 6.18645], [6.18645, 10.31075, 4.1243], [4.1243, 8.2486, 8.2486], [4.1243, 10.31075, 10.31075], [6.18645, 8.2486, 10.31075], [6.18645, 10.31075, 8.2486], [8.2486, 0.0, 0.0], [8.2486, 2.06215, 2.06215], [10.31075, 0.0, 2.06215], [10.31075, 2.06215, 0.0], [8.2486, 0.0, 4.1243], [8.2486, 2.06215, 6.18645], [10.31075, 0.0, 6.18645], [10.31075, 2.06215, 4.1243], [8.2486, 0.0, 8.2486], [8.2486, 2.06215, 10.31075], [10.31075, 0.0, 10.31075], [10.31075, 2.06215, 8.2486], [8.2486, 4.1243, 0.0], [8.2486, 6.18645, 2.06215], [10.31075, 4.1243, 2.06215], [10.31075, 6.18645, 0.0], [8.2486, 4.1243, 4.1243], [8.2486, 6.18645, 6.18645], [10.31075, 4.1243, 6.18645], [10.31075, 6.18645, 4.1243], [8.2486, 4.1243, 8.2486], [8.2486, 6.18645, 10.31075], [10.31075, 4.1243, 10.31075], [10.31075, 6.18645, 8.2486], [8.2486, 8.2486, 0.0], [8.2486, 10.31075, 2.06215], [10.31075, 8.2486, 2.06215], [10.31075, 10.31075, 0.0], [8.2486, 8.2486, 4.1243], [8.2486, 10.31075, 6.18645], [10.31075, 8.2486, 6.18645], [10.31075, 10.31075, 4.1243], [8.2486, 8.2486, 8.2486], [8.2486, 10.31075, 10.31075], [10.31075, 8.2486, 10.31075], [10.31075, 10.31075, 8.2486]]}, "relaxed_by_dft_angstrom": {"symbols": ["Au", "Au", "Au", "Au", "Au", "Au", "Au", "Au", "Au", "Au", "Au", "Au", "Au", "Au", "Au", "Au", "Au", "Au", "Au", "Au", "Au", "Au", "Au", "Au", "Au", "Au", "Au", "Au", "Au", "Au", "Au", "Au", "Au", "Au", "Au", "Au", "Au", "Au", "Au", "Au", "Au", "Au", "Au", "Au", "Au", "Au", "Au", "Au", "Au", "Au", "Au", "Au", "Au", "Au", "Au", "Au", "Au", "Au", "Au", "Au", "Au", "Au", "Au", "Au", "Au", "Au", "Au", "Au", "Au", "Au", "Au", "Au", "Au", "Au", "Au", "Au", "Au", "Au", "Au", "Au", "Au", "Au", "Au", "Au", "Au", "Au", "Au", "Au", "Au", "Au", "Au", "Au", "Au", "Au", "Au", "Au", "Au", "Au", "Au", "Au", "Au", "Au", "Au", "Au", "Au", "Au", "Au", "Au"], "cell": [[12.3729, 0.0, 0.0], [0.0, 12.3729, 0.0], [0.0, 0.0, 12.3729]], "positions": [[0.0, 0.0, 0.0], [0.0, 2.06215, 2.06215], [2.06215, 0.0, 2.06215], [2.06215, 2.06215, 0.0], [0.0, 0.0, 4.1243], [0.0, 2.06215, 6.18645], [2.06215, 0.0, 6.18645], [2.06215, 2.06215, 4.1243], [0.0, 0.0, 8.2486], [0.0, 2.06215, 10.31075], [2.06215, 0.0, 10.31075], [2.06215, 2.06215, 8.2486], [0.0, 4.1243, 0.0], [0.0, 6.18645, 2.06215], [2.06215, 4.1243, 2.06215], [2.06215, 6.18645, 0.0], [0.0, 4.1243, 4.1243], [0.0, 6.18645, 6.18645], [2.06215, 4.1243, 6.18645], [2.06215, 6.18645, 4.1243], [0.0, 4.1243, 8.2486], [0.0, 6.18645, 10.31075], [2.06215, 4.1243, 10.31075], [2.06215, 6.18645, 8.2486], [0.0, 8.2486, 0.0], [0.0, 10.31075, 2.06215], [2.06215, 8.2486, 2.06215], [2.06215, 10.31075, 0.0], [0.0, 8.2486, 4.1243], [0.0, 10.31075, 6.18645], [2.06215, 8.2486, 6.18645], [2.06215, 10.31075, 4.1243], [0.0, 8.2486, 8.2486], [0.0, 10.31075, 10.31075], [2.06215, 8.2486, 10.31075], [2.06215, 10.31075, 8.2486], [4.1243, 0.0, 0.0], [4.1243, 2.06215, 2.06215], [6.18645, 0.0, 2.06215], [6.18645, 2.06215, 0.0], [4.1243, 0.0, 4.1243], [4.1243, 2.06215, 6.18645], [6.18645, 0.0, 6.18645], [6.18645, 2.06215, 4.1243], [4.1243, 0.0, 8.2486], [4.1243, 2.06215, 10.31075], [6.18645, 0.0, 10.31075], [6.18645, 2.06215, 8.2486], [4.1243, 4.1243, 0.0], [4.1243, 6.18645, 2.06215], [6.18645, 4.1243, 2.06215], [6.18645, 6.18645, 0.0], [4.1243, 4.1243, 4.1243], [4.1243, 6.18645, 6.18645], [6.18645, 4.1243, 6.18645], [6.18645, 6.18645, 4.1243], [4.1243, 4.1243, 8.2486], [4.1243, 6.18645, 10.31075], [6.18645, 4.1243, 10.31075], [6.18645, 6.18645, 8.2486], [4.1243, 8.2486, 0.0], [4.1243, 10.31075, 2.06215], [6.18645, 8.2486, 2.06215], [6.18645, 10.31075, 0.0], [4.1243, 8.2486, 4.1243], [4.1243, 10.31075, 6.18645], [6.18645, 8.2486, 6.18645], [6.18645, 10.31075, 4.1243], [4.1243, 8.2486, 8.2486], [4.1243, 10.31075, 10.31075], [6.18645, 8.2486, 10.31075], [6.18645, 10.31075, 8.2486], [8.2486, 0.0, 0.0], [8.2486, 2.06215, 2.06215], [10.31075, 0.0, 2.06215], [10.31075, 2.06215, 0.0], [8.2486, 0.0, 4.1243], [8.2486, 2.06215, 6.18645], [10.31075, 0.0, 6.18645], [10.31075, 2.06215, 4.1243], [8.2486, 0.0, 8.2486], [8.2486, 2.06215, 10.31075], [10.31075, 0.0, 10.31075], [10.31075, 2.06215, 8.2486], [8.2486, 4.1243, 0.0], [8.2486, 6.18645, 2.06215], [10.31075, 4.1243, 2.06215], [10.31075, 6.18645, 0.0], [8.2486, 4.1243, 4.1243], [8.2486, 6.18645, 6.18645], [10.31075, 4.1243, 6.18645], [10.31075, 6.18645, 4.1243], [8.2486, 4.1243, 8.2486], [8.2486, 6.18645, 10.31075], [10.31075, 4.1243, 10.31075], [10.31075, 6.18645, 8.2486], [8.2486, 8.2486, 0.0], [8.2486, 10.31075, 2.06215], [10.31075, 8.2486, 2.06215], [10.31075, 10.31075, 0.0], [8.2486, 8.2486, 4.1243], [8.2486, 10.31075, 6.18645], [10.31075, 8.2486, 6.18645], [10.31075, 10.31075, 4.1243], [8.2486, 8.2486, 8.2486], [8.2486, 10.31075, 10.31075], [10.31075, 8.2486, 10.31075], [10.31075, 10.31075, 8.2486]]}}, {"cell": "grain with one Y", "site": "in place of one Au, 12 neighbours at 2.96 Å and the next at 4.11", "energy_from_the_grain_eV": 0.0, "k_mesh": [6, 6, 6], "energy_eV": -1412357.2195936942, "stress_GPa": [[-0.6952, 0.0, -0.0], [0.0, -0.6952, -0.0], [-0.0, -0.0, -0.6952]], "total_site_moment_bohr_magnetons": 0.0, "start_made_by": "relaxation in the learned potential PET-OMat", "start_angstrom": {"symbols": ["Y", "Au", "Au", "Au", "Au", "Au", "Au", "Au", "Au", "Au", "Au", "Au", "Au", "Au", "Au", "Au", "Au", "Au", "Au", "Au", "Au", "Au", "Au", "Au", "Au", "Au", "Au", "Au", "Au", "Au", "Au", "Au", "Au", "Au", "Au", "Au", "Au", "Au", "Au", "Au", "Au", "Au", "Au", "Au", "Au", "Au", "Au", "Au", "Au", "Au", "Au", "Au", "Au", "Au", "Au", "Au", "Au", "Au", "Au", "Au", "Au", "Au", "Au", "Au", "Au", "Au", "Au", "Au", "Au", "Au", "Au", "Au", "Au", "Au", "Au", "Au", "Au", "Au", "Au", "Au", "Au", "Au", "Au", "Au", "Au", "Au", "Au", "Au", "Au", "Au", "Au", "Au", "Au", "Au", "Au", "Au", "Au", "Au", "Au", "Au", "Au", "Au", "Au", "Au", "Au", "Au", "Au", "Au"], "cell": [[12.3729, 0.0, 0.0], [0.0, 12.3729, 0.0], [0.0, 0.0, 12.3729]], "positions": [[0.001141, 0.002503, 0.005775], [0.001141, 2.09711, 2.100382], [2.095748, 0.002503, 2.100382], [2.095748, 2.09711, 0.005775], [0.001141, 0.002503, 4.11789], [0.001141, 2.059284, 6.192225], [2.057923, 0.002503, 6.192225], [2.070448, 2.07181, 4.140925], [0.001141, 0.002503, 8.26656], [0.001141, 2.09711, 10.284068], [2.095748, 0.002503, 10.284068], [2.070448, 2.07181, 8.243525], [0.001141, 4.114618, 0.005775], [0.001141, 6.188953, 2.062556], [2.070448, 4.137653, 2.075082], [2.057923, 6.188953, 0.005775], [0.001141, 4.151919, 4.15519], [0.001141, 6.188953, 6.192225], [2.068702, 4.128834, 6.192225], [2.068702, 6.188953, 4.132106], [0.001141, 4.151919, 8.22926], [0.001141, 6.188953, 10.321894], [2.070448, 4.137653, 10.309368], [2.068702, 6.188953, 8.252344], [0.001141, 8.263289, 0.005775], [0.001141, 10.280796, 2.100382], [2.070448, 8.240253, 2.075082], [2.095748, 10.280796, 0.005775], [0.001141, 8.225988, 4.15519], [0.001141, 10.318622, 6.192225], [2.068702, 8.249072, 6.192225], [2.070448, 10.306096, 4.140925], [0.001141, 8.225988, 8.22926], [0.001141, 10.280796, 10.284068], [2.070448, 8.240253, 10.309368], [2.070448, 10.306096, 8.243525], [4.113256, 0.002503, 0.005775], [4.136292, 2.07181, 2.075082], [6.187591, 0.002503, 2.062556], [6.187591, 2.059284, 0.005775], [4.150557, 0.002503, 4.15519], [4.127472, 2.070064, 6.192225], [6.187591, 0.002503, 6.192225], [6.187591, 2.070064, 4.132106], [4.150557, 0.002503, 8.22926], [4.136292, 2.07181, 10.309368], [6.187591, 0.002503, 10.321894], [6.187591, 2.070064, 8.252344], [4.150557, 4.151919, 0.005775], [4.127472, 6.188953, 2.073336], [6.187591, 4.128834, 2.073336], [6.187591, 6.188953, 0.005775], [4.127947, 4.129309, 4.132581], [4.127759, 6.188953, 6.192225], [6.187591, 4.12912, 6.192225], [6.187591, 6.188953, 4.132392], [4.127947, 4.129309, 8.25187], [4.127472, 6.188953, 10.311114], [6.187591, 4.128834, 10.311114], [6.187591, 6.188953, 8.252058], [4.150557, 8.225988, 0.005775], [4.136292, 10.306096, 2.075082], [6.187591, 8.249072, 2.073336], [6.187591, 10.318622, 0.005775], [4.127947, 8.248598, 4.132581], [4.127472, 10.307842, 6.192225], [6.187591, 8.248786, 6.192225], [6.187591, 10.307842, 4.132106], [4.127947, 8.248598, 8.25187], [4.136292, 10.306096, 10.309368], [6.187591, 8.249072, 10.311114], [6.187591, 10.307842, 8.252344], [8.261927, 0.002503, 0.005775], [8.238891, 2.07181, 2.075082], [10.279434, 0.002503, 2.100382], [10.279434, 2.09711, 0.005775], [8.224626, 0.002503, 4.15519], [8.247711, 2.070064, 6.192225], [10.31726, 0.002503, 6.192225], [10.304735, 2.07181, 4.140925], [8.224626, 0.002503, 8.22926], [8.238891, 2.07181, 10.309368], [10.279434, 0.002503, 10.284068], [10.304735, 2.07181, 8.243525], [8.224626, 4.151919, 0.005775], [8.247711, 6.188953, 2.073336], [10.304735, 4.137653, 2.075082], [10.31726, 6.188953, 0.005775], [8.247236, 4.129309, 4.132581], [8.247424, 6.188953, 6.192225], [10.306481, 4.128834, 6.192225], [10.306481, 6.188953, 4.132106], [8.247236, 4.129309, 8.25187], [8.247711, 6.188953, 10.311114], [10.304735, 4.137653, 10.309368], [10.306481, 6.188953, 8.252344], [8.224626, 8.225988, 0.005775], [8.238891, 10.306096, 2.075082], [10.304735, 8.240253, 2.075082], [10.279434, 10.280796, 0.005775], [8.247236, 8.248598, 4.132581], [8.247711, 10.307842, 6.192225], [10.306481, 8.249072, 6.192225], [10.304735, 10.306096, 4.140925], [8.247236, 8.248598, 8.25187], [8.238891, 10.306096, 10.309368], [10.304735, 8.240253, 10.309368], [10.304735, 10.306096, 8.243525]]}, "relaxed_by_dft_angstrom": {"symbols": ["Y", "Au", "Au", "Au", "Au", "Au", "Au", "Au", "Au", "Au", "Au", "Au", "Au", "Au", "Au", "Au", "Au", "Au", "Au", "Au", "Au", "Au", "Au", "Au", "Au", "Au", "Au", "Au", "Au", "Au", "Au", "Au", "Au", "Au", "Au", "Au", "Au", "Au", "Au", "Au", "Au", "Au", "Au", "Au", "Au", "Au", "Au", "Au", "Au", "Au", "Au", "Au", "Au", "Au", "Au", "Au", "Au", "Au", "Au", "Au", "Au", "Au", "Au", "Au", "Au", "Au", "Au", "Au", "Au", "Au", "Au", "Au", "Au", "Au", "Au", "Au", "Au", "Au", "Au", "Au", "Au", "Au", "Au", "Au", "Au", "Au", "Au", "Au", "Au", "Au", "Au", "Au", "Au", "Au", "Au", "Au", "Au", "Au", "Au", "Au", "Au", "Au", "Au", "Au", "Au", "Au", "Au", "Au"], "cell": [[12.3729, 0.0, 0.0], [0.0, 12.3729, 0.0], [0.0, 0.0, 12.3729]], "positions": [[0.001141, 0.002503, 0.005775], [0.001141, 2.09711, 2.100382], [2.095748, 0.002503, 2.100382], [2.095748, 2.09711, 0.005775], [0.001141, 0.002503, 4.11789], [0.001141, 2.059284, 6.192225], [2.057922, 0.002503, 6.192225], [2.070448, 2.07181, 4.140925], [0.001141, 0.002503, 8.26656], [0.001141, 2.09711, 10.284068], [2.095748, 0.002503, 10.284068], [2.070448, 2.07181, 8.243525], [0.001141, 4.114618, 0.005775], [0.001141, 6.188953, 2.062556], [2.070448, 4.137653, 2.075082], [2.057922, 6.188953, 0.005775], [0.001141, 4.151918, 4.15519], [0.001141, 6.188953, 6.192225], [2.068702, 4.128834, 6.192225], [2.068702, 6.188953, 4.132106], [0.001141, 4.151918, 8.22926], [0.001141, 6.188953, 10.321894], [2.070448, 4.137653, 10.309368], [2.068702, 6.188953, 8.252344], [0.001141, 8.263288, 0.005775], [0.001141, 10.280796, 2.100382], [2.070448, 8.240253, 2.075082], [2.095748, 10.280796, 0.005775], [0.001141, 8.225988, 4.15519], [0.001141, 10.318622, 6.192225], [2.068702, 8.249072, 6.192225], [2.070448, 10.306096, 4.140925], [0.001141, 8.225988, 8.22926], [0.001141, 10.280796, 10.284068], [2.070448, 8.240253, 10.309368], [2.070448, 10.306096, 8.243525], [4.113256, 0.002503, 0.005775], [4.136291, 2.07181, 2.075082], [6.187591, 0.002503, 2.062556], [6.187591, 2.059284, 0.005775], [4.150557, 0.002503, 4.15519], [4.127472, 2.070064, 6.192225], [6.187591, 0.002503, 6.192225], [6.187591, 2.070064, 4.132106], [4.150557, 0.002503, 8.22926], [4.136291, 2.07181, 10.309368], [6.187591, 0.002503, 10.321894], [6.187591, 2.070064, 8.252344], [4.150557, 4.151918, 0.005775], [4.127472, 6.188953, 2.073336], [6.187591, 4.128834, 2.073336], [6.187591, 6.188953, 0.005775], [4.127947, 4.129309, 4.132581], [4.127758, 6.188953, 6.192225], [6.187591, 4.12912, 6.192225], [6.187591, 6.188953, 4.132392], [4.127947, 4.129309, 8.25187], [4.127472, 6.188953, 10.311114], [6.187591, 4.128834, 10.311114], [6.187591, 6.188953, 8.252058], [4.150557, 8.225988, 0.005775], [4.136291, 10.306096, 2.075082], [6.187591, 8.249072, 2.073336], [6.187591, 10.318622, 0.005775], [4.127947, 8.248598, 4.132581], [4.127472, 10.307842, 6.192225], [6.187591, 8.248786, 6.192225], [6.187591, 10.307842, 4.132106], [4.127947, 8.248598, 8.25187], [4.136291, 10.306096, 10.309368], [6.187591, 8.249072, 10.311114], [6.187591, 10.307842, 8.252344], [8.261927, 0.002503, 0.005775], [8.238891, 2.07181, 2.075082], [10.279434, 0.002503, 2.100382], [10.279434, 2.09711, 0.005775], [8.224626, 0.002503, 4.15519], [8.24771, 2.070064, 6.192225], [10.31726, 0.002503, 6.192225], [10.304734, 2.07181, 4.140925], [8.224626, 0.002503, 8.22926], [8.238891, 2.07181, 10.309368], [10.279434, 0.002503, 10.284068], [10.304734, 2.07181, 8.243525], [8.224626, 4.151918, 0.005775], [8.24771, 6.188953, 2.073336], [10.304734, 4.137653, 2.075082], [10.31726, 6.188953, 0.005775], [8.247236, 4.129309, 4.132581], [8.247424, 6.188953, 6.192225], [10.30648, 4.128834, 6.192225], [10.30648, 6.188953, 4.132106], [8.247236, 4.129309, 8.25187], [8.24771, 6.188953, 10.311114], [10.304734, 4.137653, 10.309368], [10.30648, 6.188953, 8.252344], [8.224626, 8.225988, 0.005775], [8.238891, 10.306096, 2.075082], [10.304734, 8.240253, 2.075082], [10.279434, 10.280796, 0.005775], [8.247236, 8.248598, 4.132581], [8.24771, 10.307842, 6.192225], [10.30648, 8.249072, 6.192225], [10.304734, 10.306096, 4.140925], [8.247236, 8.248598, 8.25187], [8.238891, 10.306096, 10.309368], [10.304734, 8.240253, 10.309368], [10.304734, 10.306096, 8.243525]]}}, {"cell": "clean Σ9(221) tilt boundary", "k_mesh": [4, 4, 2], "energy_eV": -1263693.6479817806, "stress_GPa": [[1.8215, -0.0, -0.0], [-0.0, 0.8446, -0.0224], [-0.0, -0.0224, 0.1522]], "total_site_moment_bohr_magnetons": 0.0, "start_made_by": "relaxation in the learned potential PET-OMat", "start_angstrom": {"symbols": ["Au", "Au", "Au", "Au", "Au", "Au", "Au", "Au", "Au", "Au", "Au", "Au", "Au", "Au", "Au", "Au", "Au", "Au", "Au", "Au", "Au", "Au", "Au", "Au", "Au", "Au", "Au", "Au", "Au", "Au", "Au", "Au", "Au", "Au", "Au", "Au", "Au", "Au", "Au", "Au", "Au", "Au", "Au", "Au", "Au", "Au", "Au", "Au", "Au", "Au", "Au", "Au", "Au", "Au", "Au", "Au", "Au", "Au", "Au", "Au", "Au", "Au", "Au", "Au", "Au", "Au", "Au", "Au", "Au", "Au", "Au", "Au", "Au", "Au", "Au", "Au", "Au", "Au", "Au", "Au", "Au", "Au", "Au", "Au", "Au", "Au", "Au", "Au", "Au", "Au", "Au", "Au", "Au", "Au", "Au", "Au"], "cell": [[8.748961, -0.0, -0.0], [-0.0, 8.748961, -0.0], [-0.0, 0.874896, 22.723757]], "positions": [[0.733412, 8.960013, 17.651786], [2.191572, 2.654693, 18.190773], [0.733412, 5.008933, 18.8799], [2.191572, 7.443583, 19.701152], [0.733412, 1.157521, 20.371398], [2.191572, 3.588873, 20.951993], [0.733412, 5.997183, 21.730097], [2.191572, 8.419217, 22.417087], [0.733412, 1.274692, 0.333305], [2.191572, 3.696726, 1.020296], [0.733412, 6.105035, 1.798399], [2.191572, 8.536388, 2.378995], [0.733412, 2.250326, 3.049241], [2.191572, 4.684976, 3.870492], [0.733412, 7.039216, 4.559619], [2.191572, 0.733896, 5.098607], [2.191572, 6.579051, 16.989356], [0.733412, 2.227644, 15.759791], [2.191572, 4.598527, 15.063931], [0.733412, 7.06246, 14.569688], [2.191572, 0.665099, 13.858661], [0.733412, 3.07793, 13.030464], [2.191572, 5.591557, 12.386317], [0.733412, 8.031318, 11.790418], [2.191572, 1.662591, 10.959975], [0.733412, 4.102352, 10.364076], [2.191572, 6.615979, 9.719929], [0.733412, 9.02881, 8.891731], [2.191572, 2.631449, 8.180705], [0.733412, 5.095382, 7.686462], [2.191572, 7.466265, 6.990602], [0.733412, 3.114858, 5.761037], [3.649732, 8.960013, 17.651786], [5.107893, 2.654693, 18.190773], [3.649732, 5.008933, 18.8799], [5.107893, 7.443583, 19.701152], [3.649732, 1.157521, 20.371398], [5.107893, 3.588873, 20.951993], [3.649732, 5.997183, 21.730097], [5.107893, 8.419217, 22.417087], [3.649732, 1.274692, 0.333305], [5.107893, 3.696726, 1.020296], [3.649732, 6.105035, 1.798399], [5.107893, 8.536388, 2.378995], [3.649732, 2.250326, 3.049241], [5.107893, 4.684976, 3.870492], [3.649732, 7.039216, 4.559619], [5.107893, 0.733896, 5.098607], [5.107893, 6.579051, 16.989356], [3.649732, 2.227644, 15.759791], [5.107893, 4.598527, 15.063931], [3.649732, 7.06246, 14.569688], [5.107893, 0.665099, 13.858661], [3.649732, 3.07793, 13.030464], [5.107893, 5.591557, 12.386317], [3.649732, 8.031318, 11.790418], [5.107893, 1.662591, 10.959975], [3.649732, 4.102352, 10.364076], [5.107893, 6.615979, 9.719929], [3.649732, 9.02881, 8.891731], [5.107893, 2.631449, 8.180705], [3.649732, 5.095382, 7.686462], [5.107893, 7.466265, 6.990602], [3.649732, 3.114858, 5.761037], [6.566053, 8.960013, 17.651786], [8.024213, 2.654693, 18.190773], [6.566053, 5.008933, 18.8799], [8.024213, 7.443583, 19.701152], [6.566053, 1.157521, 20.371398], [8.024213, 3.588873, 20.951993], [6.566053, 5.997183, 21.730097], [8.024213, 8.419217, 22.417087], [6.566053, 1.274692, 0.333305], [8.024213, 3.696726, 1.020296], [6.566053, 6.105035, 1.798399], [8.024213, 8.536388, 2.378995], [6.566053, 2.250326, 3.049241], [8.024213, 4.684976, 3.870492], [6.566053, 7.039216, 4.559619], [8.024213, 0.733896, 5.098607], [8.024213, 6.579051, 16.989356], [6.566053, 2.227644, 15.759791], [8.024213, 4.598527, 15.063931], [6.566053, 7.06246, 14.569688], [8.024213, 0.665099, 13.858661], [6.566053, 3.07793, 13.030464], [8.024213, 5.591557, 12.386317], [6.566053, 8.031318, 11.790418], [8.024213, 1.662591, 10.959975], [6.566053, 4.102352, 10.364076], [8.024213, 6.615979, 9.719929], [6.566053, 9.02881, 8.891731], [8.024213, 2.631449, 8.180705], [6.566053, 5.095382, 7.686462], [8.024213, 7.466265, 6.990602], [6.566053, 3.114858, 5.761037]]}, "relaxed_by_dft_angstrom": {"symbols": ["Au", "Au", "Au", "Au", "Au", "Au", "Au", "Au", "Au", "Au", "Au", "Au", "Au", "Au", "Au", "Au", "Au", "Au", "Au", "Au", "Au", "Au", "Au", "Au", "Au", "Au", "Au", "Au", "Au", "Au", "Au", "Au", "Au", "Au", "Au", "Au", "Au", "Au", "Au", "Au", "Au", "Au", "Au", "Au", "Au", "Au", "Au", "Au", "Au", "Au", "Au", "Au", "Au", "Au", "Au", "Au", "Au", "Au", "Au", "Au", "Au", "Au", "Au", "Au", "Au", "Au", "Au", "Au", "Au", "Au", "Au", "Au", "Au", "Au", "Au", "Au", "Au", "Au", "Au", "Au", "Au", "Au", "Au", "Au", "Au", "Au", "Au", "Au", "Au", "Au", "Au", "Au", "Au", "Au", "Au", "Au"], "cell": [[8.748961, 0.0, 0.0], [0.0, 8.748961, 0.0], [0.0, 0.874896, 22.723757]], "positions": [[0.733412, 8.955521, 17.629233], [2.191572, 2.656861, 18.177018], [0.733412, 5.007063, 18.882518], [2.191572, 7.455437, 19.694462], [0.733412, 1.166417, 20.348328], [2.191572, 3.591299, 20.96301], [0.733412, 6.002419, 21.722182], [2.191572, 8.431066, 22.413244], [0.733412, 1.262843, 0.337149], [2.191572, 3.69149, 1.02821], [0.733412, 6.10261, 1.787383], [2.191572, 8.527492, 2.402065], [0.733412, 2.238472, 3.055931], [2.191572, 4.686846, 3.867875], [0.733412, 7.037048, 4.573375], [2.191572, 0.738388, 5.12116], [2.191572, 6.568374, 16.993431], [0.733412, 2.22723, 15.748321], [2.191572, 4.59751, 15.075037], [0.733412, 7.068918, 14.577137], [2.191572, 0.666951, 13.856788], [0.733412, 3.088457, 13.025806], [2.191572, 5.590352, 12.39871], [0.733412, 8.030089, 11.785881], [2.191572, 1.66382, 10.964511], [0.733412, 4.103557, 10.351683], [2.191572, 6.605452, 9.724587], [0.733412, 9.026958, 8.893605], [2.191572, 2.624991, 8.173255], [0.733412, 5.096399, 7.675355], [2.191572, 7.466679, 7.002071], [0.733412, 3.125535, 5.756962], [3.649732, 8.955521, 17.629233], [5.107893, 2.656861, 18.177018], [3.649732, 5.007063, 18.882518], [5.107893, 7.455437, 19.694462], [3.649732, 1.166417, 20.348328], [5.107893, 3.591299, 20.96301], [3.649732, 6.002419, 21.722182], [5.107893, 8.431066, 22.413244], [3.649732, 1.262843, 0.337149], [5.107893, 3.69149, 1.02821], [3.649732, 6.10261, 1.787383], [5.107893, 8.527492, 2.402065], [3.649732, 2.238472, 3.055931], [5.107893, 4.686846, 3.867875], [3.649732, 7.037048, 4.573375], [5.107893, 0.738388, 5.12116], [5.107893, 6.568374, 16.993431], [3.649732, 2.22723, 15.748321], [5.107893, 4.59751, 15.075037], [3.649732, 7.068918, 14.577137], [5.107893, 0.666951, 13.856788], [3.649732, 3.088457, 13.025806], [5.107893, 5.590352, 12.39871], [3.649732, 8.030089, 11.785881], [5.107893, 1.66382, 10.964511], [3.649732, 4.103557, 10.351683], [5.107893, 6.605452, 9.724587], [3.649732, 9.026958, 8.893605], [5.107893, 2.624991, 8.173255], [3.649732, 5.096399, 7.675355], [5.107893, 7.466679, 7.002071], [3.649732, 3.125535, 5.756962], [6.566053, 8.955521, 17.629233], [8.024213, 2.656861, 18.177018], [6.566053, 5.007063, 18.882518], [8.024213, 7.455437, 19.694462], [6.566053, 1.166417, 20.348328], [8.024213, 3.591299, 20.96301], [6.566053, 6.002419, 21.722182], [8.024213, 8.431066, 22.413244], [6.566053, 1.262843, 0.337149], [8.024213, 3.69149, 1.02821], [6.566053, 6.10261, 1.787383], [8.024213, 8.527492, 2.402065], [6.566053, 2.238472, 3.055931], [8.024213, 4.686846, 3.867875], [6.566053, 7.037048, 4.573375], [8.024213, 0.738388, 5.12116], [8.024213, 6.568374, 16.993431], [6.566053, 2.22723, 15.748321], [8.024213, 4.59751, 15.075037], [6.566053, 7.068918, 14.577137], [8.024213, 0.666951, 13.856788], [6.566053, 3.088457, 13.025806], [8.024213, 5.590352, 12.39871], [6.566053, 8.030089, 11.785881], [8.024213, 1.66382, 10.964511], [6.566053, 4.103557, 10.351683], [8.024213, 6.605452, 9.724587], [6.566053, 9.026958, 8.893605], [8.024213, 2.624991, 8.173255], [6.566053, 5.096399, 7.675355], [8.024213, 7.466679, 7.002071], [6.566053, 3.125535, 5.756962]]}}, {"cell": "Σ9(221) tilt boundary with one Y", "site": "in place of one Au, 0.5 Å from site 3, with like sites only 2.92 Å apart, 15 neighbours at 2.84–3.85 Å and the next at 4.20", "energy_from_the_grain_eV": -0.362, "k_mesh": [4, 4, 2], "energy_eV": -1254392.819002522, "stress_GPa": [[1.2325, -0.0, -0.0], [-0.0, 0.1521, 0.1108], [-0.0, 0.1108, -0.4546]], "total_site_moment_bohr_magnetons": 0.0, "start_made_by": "relaxation in the learned potential PET-OMat", "start_angstrom": {"symbols": ["Au", "Au", "Au", "Au", "Au", "Au", "Au", "Au", "Au", "Au", "Au", "Au", "Au", "Au", "Au", "Au", "Au", "Au", "Au", "Au", "Au", "Au", "Au", "Au", "Au", "Au", "Au", "Au", "Au", "Au", "Au", "Au", "Au", "Au", "Au", "Au", "Au", "Au", "Au", "Au", "Au", "Au", "Au", "Au", "Au", "Au", "Au", "Au", "Au", "Au", "Au", "Au", "Au", "Au", "Au", "Au", "Au", "Au", "Au", "Au", "Au", "Au", "Au", "Au", "Au", "Au", "Au", "Au", "Au", "Au", "Au", "Au", "Au", "Au", "Au", "Au", "Au", "Au", "Au", "Y", "Au", "Au", "Au", "Au", "Au", "Au", "Au", "Au", "Au", "Au", "Au", "Au", "Au", "Au", "Au", "Au"], "cell": [[8.748961, 0.0, 0.0], [0.0, 8.748961, 0.0], [0.0, 0.874896, 22.723757]], "positions": [[0.733269, 8.932229, 17.638053], [2.192497, 2.641708, 18.18132], [0.732847, 4.991624, 18.891117], [2.188075, 7.457081, 19.686716], [0.731545, 1.179, 20.353218], [2.189873, 3.595605, 20.969839], [0.728264, 6.022532, 21.713977], [2.18543, 8.470494, 22.397438], [0.725082, 1.285215, 0.371816], [2.189126, 3.714417, 0.993431], [0.72068, 6.1698, 1.740685], [2.188136, 8.574319, 2.422109], [0.720027, 2.264022, 3.129203], [2.213679, 4.744011, 3.733927], [0.736776, 7.126426, 4.541863], [2.198361, 0.823545, 5.176019], [2.192269, 6.540468, 16.997709], [0.735603, 2.196817, 15.763394], [2.191881, 4.566298, 15.081513], [0.739075, 7.039266, 14.58932], [2.195587, 0.639885, 13.867595], [0.734258, 3.026146, 13.04897], [2.203009, 5.574634, 12.417821], [0.736774, 8.030515, 11.794894], [2.183297, 1.626308, 10.911895], [0.730398, 4.058014, 10.451789], [2.199082, 6.630613, 9.760032], [0.697793, 9.000149, 8.764124], [2.219228, 2.543652, 8.096891], [0.813974, 5.033378, 7.867245], [2.186095, 7.432253, 6.956073], [0.788403, 3.375061, 5.724859], [3.650676, 8.933994, 17.626961], [5.108856, 2.641708, 18.18132], [3.650676, 4.992861, 18.885827], [5.113278, 7.457081, 19.686716], [3.650676, 1.176015, 20.338586], [5.11148, 3.595605, 20.969839], [3.650676, 6.025807, 21.690213], [5.115923, 8.470494, 22.397438], [3.650676, 1.275366, 0.33579], [5.112226, 3.714417, 0.993431], [3.650676, 6.170882, 1.711957], [5.113217, 8.574319, 2.422109], [3.650676, 2.257345, 3.026052], [5.087674, 4.744011, 3.733927], [3.650676, 7.088882, 4.537832], [5.102992, 0.823545, 5.176019], [5.109083, 6.540468, 16.997709], [3.650676, 2.205248, 15.752708], [5.109472, 4.566298, 15.081513], [3.650676, 7.042872, 14.586873], [5.105765, 0.639885, 13.867595], [3.650676, 3.050377, 13.020494], [5.098344, 5.574634, 12.417821], [3.650676, 8.035181, 11.796331], [5.118056, 1.626308, 10.911895], [3.650676, 4.057499, 10.360873], [5.10227, 6.630613, 9.760032], [3.650676, 8.976681, 8.862412], [5.082125, 2.543652, 8.096891], [3.650676, 5.09754, 7.724813], [5.115258, 7.432253, 6.956073], [3.650676, 3.251683, 5.691502], [6.568084, 8.932229, 17.638053], [8.025157, 2.638004, 18.191722], [6.568506, 4.991624, 18.891117], [8.025157, 7.451738, 19.690266], [6.569808, 1.179, 20.353218], [8.025157, 3.599103, 20.985462], [6.573089, 6.022532, 21.713977], [8.025157, 8.479515, 22.415461], [6.576271, 1.285215, 0.371816], [8.025157, 3.711479, 1.041397], [6.580673, 6.1698, 1.740685], [8.025157, 8.615523, 2.525784], [6.581326, 2.264022, 3.129203], [8.025157, 4.776098, 3.808796], [6.564577, 7.126426, 4.541863], [8.025157, 0.868113, 5.596452], [8.025157, 6.539663, 16.995371], [6.56575, 2.196817, 15.763394], [8.025157, 4.558435, 15.090936], [6.562278, 7.039266, 14.58932], [8.025157, 0.627706, 13.880535], [6.567095, 3.026146, 13.04897], [8.025157, 5.589312, 12.453137], [6.564579, 8.030515, 11.794894], [8.025157, 1.612197, 10.91672], [6.570955, 4.058014, 10.451789], [8.025157, 6.595879, 9.788336], [6.60356, 9.000149, 8.764124], [8.025157, 2.62731, 8.099836], [6.487378, 5.033378, 7.867245], [8.025157, 7.142406, 6.988473], [6.51295, 3.375061, 5.724859]]}, "relaxed_by_dft_angstrom": {"symbols": ["Au", "Au", "Au", "Au", "Au", "Au", "Au", "Au", "Au", "Au", "Au", "Au", "Au", "Au", "Au", "Au", "Au", "Au", "Au", "Au", "Au", "Au", "Au", "Au", "Au", "Au", "Au", "Au", "Au", "Au", "Au", "Au", "Au", "Au", "Au", "Au", "Au", "Au", "Au", "Au", "Au", "Au", "Au", "Au", "Au", "Au", "Au", "Au", "Au", "Au", "Au", "Au", "Au", "Au", "Au", "Au", "Au", "Au", "Au", "Au", "Au", "Au", "Au", "Au", "Au", "Au", "Au", "Au", "Au", "Au", "Au", "Au", "Au", "Au", "Au", "Au", "Au", "Au", "Au", "Y", "Au", "Au", "Au", "Au", "Au", "Au", "Au", "Au", "Au", "Au", "Au", "Au", "Au", "Au", "Au", "Au"], "cell": [[8.748961, 0.0, 0.0], [0.0, 8.748961, 0.0], [0.0, 0.874896, 22.723757]], "positions": [[0.7336, 8.934282, 17.63893], [2.192573, 2.640723, 18.183714], [0.733225, 4.991454, 18.88528], [2.187183, 7.455293, 19.685163], [0.732277, 1.176473, 20.353038], [2.1905, 3.597572, 20.961406], [0.727335, 6.020806, 21.713469], [2.185572, 8.468526, 22.390881], [0.725392, 1.295893, 0.361948], [2.187193, 3.726041, 0.99094], [0.717914, 6.168509, 1.743032], [2.187995, 8.574146, 2.393669], [0.716317, 2.270089, 3.125101], [2.212797, 4.741624, 3.743108], [0.735604, 7.126003, 4.537273], [2.200659, 0.8037, 5.124801], [2.192825, 6.544527, 16.996164], [0.736025, 2.198751, 15.766268], [2.191558, 4.568061, 15.079421], [0.740247, 7.040412, 14.590716], [2.194144, 0.642823, 13.873538], [0.735623, 3.032445, 13.053809], [2.204549, 5.575632, 12.417381], [0.736869, 8.02754, 11.799793], [2.184942, 1.632589, 10.923319], [0.730704, 4.066311, 10.456049], [2.199842, 6.627465, 9.757469], [0.689501, 8.993874, 8.805752], [2.219701, 2.533989, 8.107066], [0.823935, 5.027194, 7.863037], [2.17798, 7.457016, 6.956469], [0.796762, 3.358923, 5.73013], [3.650676, 8.936191, 17.625833], [5.108779, 2.640723, 18.183714], [3.650676, 4.993415, 18.880433], [5.11417, 7.455293, 19.685163], [3.650676, 1.171987, 20.338892], [5.110853, 3.597572, 20.961406], [3.650676, 6.025713, 21.689325], [5.11578, 8.468526, 22.390881], [3.650676, 1.292474, 0.323909], [5.11416, 3.726041, 0.99094], [3.650676, 6.172678, 1.716528], [5.113358, 8.574146, 2.393669], [3.650676, 2.266462, 3.011307], [5.088555, 4.741624, 3.743108], [3.650676, 7.062786, 4.54398], [5.100694, 0.8037, 5.124801], [5.108528, 6.544527, 16.996164], [3.650676, 2.210482, 15.755914], [5.109795, 4.568061, 15.079421], [3.650676, 7.044204, 14.587561], [5.107209, 0.642823, 13.873538], [3.650676, 3.049099, 13.017821], [5.096804, 5.575632, 12.417381], [3.650676, 8.034807, 11.804999], [5.116411, 1.632589, 10.923319], [3.650676, 4.067193, 10.351314], [5.101511, 6.627465, 9.757469], [3.650676, 8.969596, 8.882891], [5.081652, 2.533989, 8.107066], [3.650676, 5.105871, 7.706083], [5.123373, 7.457016, 6.956469], [3.650676, 3.225808, 5.697605], [6.567752, 8.934282, 17.63893], [8.025157, 2.637665, 18.19138], [6.568127, 4.991454, 18.88528], [8.025157, 7.448468, 19.689446], [6.569075, 1.176473, 20.353038], [8.025157, 3.600614, 20.975528], [6.574018, 6.020806, 21.713469], [8.025157, 8.477464, 22.406698], [6.575961, 1.295893, 0.361948], [8.025157, 3.71263, 1.040915], [6.583438, 6.168509, 1.743032], [8.025157, 8.618033, 2.498571], [6.585036, 2.270089, 3.125101], [8.025157, 4.778011, 3.825195], [6.565748, 7.126003, 4.537273], [8.025157, 0.85973, 5.617851], [8.025157, 6.547711, 16.995996], [6.565328, 2.198751, 15.766268], [8.025157, 4.559996, 15.10056], [6.561106, 7.040412, 14.590716], [8.025157, 0.630022, 13.884452], [6.565729, 3.032445, 13.053809], [8.025157, 5.589189, 12.467577], [6.564484, 8.02754, 11.799793], [8.025157, 1.622095, 10.940023], [6.570649, 4.066311, 10.456049], [8.025157, 6.574512, 9.794183], [6.611852, 8.993874, 8.805752], [8.025157, 2.62866, 8.113231], [6.477418, 5.027194, 7.863037], [8.025157, 7.130746, 6.995351], [6.504591, 3.358923, 5.73013]]}}, {"cell": "Σ9(221) tilt boundary with one Y", "site": "in place of one Au, 0.2 Å from site 10, with like sites only 2.92 Å apart, 12 neighbours at 2.90–3.02 Å and the next at 3.93", "energy_from_the_grain_eV": -0.266, "k_mesh": [4, 4, 2], "energy_eV": -1254392.7144627555, "stress_GPa": [[1.1781, -0.0, -0.0], [-0.0, 0.227, 0.1734], [-0.0, 0.1734, -0.6155]], "total_site_moment_bohr_magnetons": 0.0, "start_made_by": "relaxation in the learned potential PET-OMat", "start_angstrom": {"symbols": ["Au", "Au", "Au", "Au", "Au", "Au", "Au", "Au", "Au", "Au", "Au", "Au", "Au", "Au", "Au", "Au", "Au", "Au", "Au", "Au", "Au", "Au", "Au", "Au", "Au", "Au", "Au", "Au", "Au", "Au", "Au", "Au", "Au", "Au", "Au", "Au", "Au", "Au", "Au", "Au", "Au", "Au", "Au", "Au", "Au", "Au", "Au", "Au", "Au", "Au", "Au", "Au", "Au", "Au", "Au", "Au", "Au", "Au", "Au", "Au", "Au", "Au", "Au", "Au", "Au", "Au", "Au", "Au", "Au", "Au", "Au", "Au", "Au", "Au", "Au", "Au", "Au", "Au", "Au", "Au", "Au", "Au", "Au", "Au", "Au", "Au", "Y", "Au", "Au", "Au", "Au", "Au", "Au", "Au", "Au", "Au"], "cell": [[8.748961, 0.0, 0.0], [0.0, 8.748961, 0.0], [0.0, 0.874896, 22.723757]], "positions": [[0.74751, 8.902065, 17.639321], [2.192651, 2.603123, 18.189062], [0.735728, 4.953664, 18.919782], [2.194103, 7.427481, 19.706719], [0.73298, 1.146991, 20.348592], [2.191065, 3.554881, 20.98841], [0.735863, 5.985282, 21.731278], [2.192574, 8.427547, 22.413235], [0.733579, 1.258429, 0.347965], [2.194459, 3.69525, 1.033071], [0.735889, 6.119253, 1.77474], [2.193462, 8.546496, 2.407748], [0.736692, 2.264651, 3.056409], [2.192125, 4.727755, 3.851138], [0.738145, 7.081957, 4.55438], [2.193343, 0.782757, 5.129677], [2.215424, 6.475677, 17.044116], [0.754281, 2.149936, 15.755067], [2.158354, 4.575906, 15.048807], [0.743107, 7.133273, 14.705071], [2.223595, 0.642353, 13.856626], [0.740925, 3.042132, 13.034072], [2.20275, 5.633886, 12.405165], [0.747036, 8.083402, 11.763186], [2.209497, 1.726296, 10.918748], [0.730983, 4.148319, 10.36174], [2.186215, 6.640807, 9.714592], [0.730031, 9.061267, 8.864815], [2.195443, 2.636836, 8.127206], [0.731617, 5.127332, 7.671129], [2.189206, 7.488127, 6.987209], [0.732209, 3.182829, 5.739001], [3.650676, 8.90626, 17.601074], [5.108702, 2.603123, 18.189062], [3.650676, 4.940602, 18.935421], [5.10725, 7.427481, 19.706719], [3.650676, 1.13285, 20.338377], [5.110288, 3.554881, 20.98841], [3.650676, 5.98761, 21.727998], [5.108779, 8.427547, 22.413235], [3.650676, 1.252784, 0.342137], [5.106893, 3.69525, 1.033071], [3.650676, 6.120373, 1.775798], [5.107891, 8.546496, 2.407748], [3.650676, 2.259089, 3.053598], [5.109228, 4.727755, 3.851138], [3.650676, 7.079056, 4.562602], [5.10801, 0.782757, 5.129677], [5.085929, 6.475677, 17.044116], [3.650676, 2.231676, 15.756987], [5.142999, 4.575906, 15.048807], [3.650676, 7.022, 14.611758], [5.077758, 0.642353, 13.856626], [3.650676, 3.092562, 13.017488], [5.098603, 5.633886, 12.405165], [3.650676, 8.07927, 11.759737], [5.091856, 1.726296, 10.918748], [3.650676, 4.158383, 10.334624], [5.115138, 6.640807, 9.714592], [3.650676, 9.046523, 8.870971], [5.105909, 2.636836, 8.127206], [3.650676, 5.123765, 7.671034], [5.112147, 7.488127, 6.987209], [3.650676, 3.182469, 5.729418], [6.553843, 8.902065, 17.639321], [8.025157, 2.615378, 18.16627], [6.565625, 4.953664, 18.919782], [8.025157, 7.438726, 19.728563], [6.568373, 1.146991, 20.348592], [8.025157, 3.562695, 20.980543], [6.56549, 5.985282, 21.731278], [8.025157, 8.42973, 22.41799], [6.567774, 1.258429, 0.347965], [8.025157, 3.696329, 1.035147], [6.565464, 6.119253, 1.77474], [8.025157, 8.544957, 2.404483], [6.564661, 2.264651, 3.056409], [8.025157, 4.730404, 3.852334], [6.563208, 7.081957, 4.55438], [8.025157, 0.789758, 5.111066], [8.025157, 6.535985, 17.076185], [6.547072, 2.149936, 15.755067], [8.025157, 4.520323, 15.255849], [6.558246, 7.133273, 14.705071], [8.025157, 0.641988, 13.844279], [6.560427, 3.042132, 13.034072], [8.025157, 5.612741, 12.573627], [6.554317, 8.083402, 11.763186], [8.025157, 1.702372, 10.933905], [6.57037, 4.148319, 10.36174], [8.025157, 6.636575, 9.72616], [6.571322, 9.061267, 8.864815], [8.025157, 2.657986, 8.149872], [6.569736, 5.127332, 7.671129], [8.025157, 7.498543, 6.966166], [6.569144, 3.182829, 5.739001]]}, "relaxed_by_dft_angstrom": {"symbols": ["Au", "Au", "Au", "Au", "Au", "Au", "Au", "Au", "Au", "Au", "Au", "Au", "Au", "Au", "Au", "Au", "Au", "Au", "Au", "Au", "Au", "Au", "Au", "Au", "Au", "Au", "Au", "Au", "Au", "Au", "Au", "Au", "Au", "Au", "Au", "Au", "Au", "Au", "Au", "Au", "Au", "Au", "Au", "Au", "Au", "Au", "Au", "Au", "Au", "Au", "Au", "Au", "Au", "Au", "Au", "Au", "Au", "Au", "Au", "Au", "Au", "Au", "Au", "Au", "Au", "Au", "Au", "Au", "Au", "Au", "Au", "Au", "Au", "Au", "Au", "Au", "Au", "Au", "Au", "Au", "Au", "Au", "Au", "Au", "Au", "Au", "Y", "Au", "Au", "Au", "Au", "Au", "Au", "Au", "Au", "Au"], "cell": [[8.748961, 0.0, 0.0], [0.0, 8.748961, 0.0], [0.0, 0.874896, 22.723757]], "positions": [[0.748118, 8.908343, 17.646444], [2.194222, 2.609514, 18.189539], [0.736115, 4.955155, 18.921587], [2.192391, 7.430078, 19.706802], [0.733853, 1.145963, 20.361162], [2.189094, 3.557042, 20.990878], [0.734758, 5.984431, 21.735066], [2.193062, 8.425401, 22.412894], [0.732921, 1.261139, 0.353194], [2.194768, 3.697899, 1.032275], [0.737168, 6.118075, 1.780497], [2.194447, 8.544575, 2.402421], [0.739445, 2.263155, 3.059482], [2.192542, 4.723225, 3.852429], [0.737013, 7.077712, 4.552781], [2.192789, 0.775785, 5.128524], [2.21818, 6.476179, 17.043604], [0.752259, 2.153312, 15.757349], [2.15763, 4.581337, 15.035875], [0.738622, 7.145875, 14.718809], [2.224101, 0.639975, 13.859853], [0.742503, 3.045651, 13.034077], [2.207746, 5.637052, 12.395148], [0.752823, 8.080637, 11.766862], [2.206555, 1.728041, 10.902819], [0.727055, 4.152904, 10.373299], [2.186432, 6.64378, 9.71125], [0.724719, 9.061605, 8.853356], [2.197663, 2.630176, 8.118584], [0.731656, 5.120377, 7.682946], [2.18989, 7.479895, 6.98222], [0.730496, 3.179637, 5.739073], [3.650676, 8.90998, 17.604339], [5.107131, 2.609514, 18.189539], [3.650676, 4.942982, 18.938719], [5.108962, 7.430078, 19.706802], [3.650676, 1.136493, 20.341102], [5.112259, 3.557042, 20.990878], [3.650676, 5.988045, 21.725604], [5.108291, 8.425401, 22.412894], [3.650676, 1.255055, 0.34019], [5.106585, 3.697899, 1.032275], [3.650676, 6.117261, 1.775253], [5.106905, 8.544575, 2.402421], [3.650676, 2.25294, 3.049492], [5.108811, 4.723225, 3.852429], [3.650676, 7.073721, 4.559281], [5.108564, 0.775785, 5.128524], [5.083173, 6.476179, 17.043604], [3.650676, 2.23603, 15.75817], [5.143722, 4.581337, 15.035875], [3.650676, 7.020925, 14.612588], [5.077251, 0.639975, 13.859853], [3.650676, 3.079857, 13.008864], [5.093606, 5.637052, 12.395148], [3.650676, 8.086524, 11.757045], [5.094798, 1.728041, 10.902819], [3.650676, 4.157958, 10.326456], [5.114921, 6.64378, 9.71125], [3.650676, 9.043333, 8.861372], [5.10369, 2.630176, 8.118584], [3.650676, 5.117479, 7.665741], [5.111463, 7.479895, 6.98222], [3.650676, 3.173251, 5.723814], [6.553235, 8.908343, 17.646444], [8.025157, 2.614546, 18.174513], [6.565237, 4.955155, 18.921587], [8.025157, 7.439051, 19.731055], [6.5675, 1.145963, 20.361162], [8.025157, 3.562337, 20.983163], [6.566595, 5.984431, 21.735066], [8.025157, 8.422517, 22.423115], [6.568432, 1.261139, 0.353194], [8.025157, 3.696441, 1.03908], [6.564185, 6.118075, 1.780497], [8.025157, 8.545457, 2.400615], [6.561908, 2.263155, 3.059482], [8.025157, 4.726822, 3.852272], [6.56434, 7.077712, 4.552781], [8.025157, 0.784284, 5.106771], [8.025157, 6.537031, 17.082353], [6.549094, 2.153312, 15.757349], [8.025157, 4.523564, 15.256961], [6.562731, 7.145875, 14.718809], [8.025157, 0.649579, 13.835362], [6.55885, 3.045651, 13.034077], [8.025157, 5.625333, 12.576929], [6.54853, 8.080637, 11.766862], [8.025157, 1.698909, 10.931485], [6.574297, 4.152904, 10.373299], [8.025157, 6.64046, 9.730098], [6.576634, 9.061605, 8.853356], [8.025157, 2.665176, 8.152363], [6.569697, 5.120377, 7.682946], [8.025157, 7.490492, 6.961247], [6.570857, 3.179637, 5.739073]]}}, {"cell": "Σ9(221) tilt boundary with one Y", "site": "in place of one Au, 0.2 Å from site 4, with like sites only 2.92 Å apart, 12 neighbours at 2.91–3.28 Å and the next at 3.77", "energy_from_the_grain_eV": -0.228, "k_mesh": [4, 4, 2], "energy_eV": -1254392.678057207, "stress_GPa": [[1.2302, -0.0, -0.0], [-0.0, 0.2694, 0.183], [-0.0, 0.183, -0.5888]], "total_site_moment_bohr_magnetons": 0.0, "start_made_by": "relaxation in the learned potential PET-OMat", "start_angstrom": {"symbols": ["Au", "Au", "Au", "Au", "Au", "Au", "Au", "Au", "Au", "Au", "Au", "Au", "Au", "Au", "Au", "Au", "Au", "Au", "Au", "Au", "Au", "Au", "Au", "Au", "Au", "Au", "Au", "Au", "Y", "Au", "Au", "Au", "Au", "Au", "Au", "Au", "Au", "Au", "Au", "Au", "Au", "Au", "Au", "Au", "Au", "Au", "Au", "Au", "Au", "Au", "Au", "Au", "Au", "Au", "Au", "Au", "Au", "Au", "Au", "Au", "Au", "Au", "Au", "Au", "Au", "Au", "Au", "Au", "Au", "Au", "Au", "Au", "Au", "Au", "Au", "Au", "Au", "Au", "Au", "Au", "Au", "Au", "Au", "Au", "Au", "Au", "Au", "Au", "Au", "Au", "Au", "Au", "Au", "Au", "Au", "Au"], "cell": [[8.748961, 0.0, 0.0], [0.0, 8.748961, 0.0], [0.0, 0.874896, 22.723757]], "positions": [[0.734465, 8.948836, 17.642953], [2.192516, 2.658481, 18.182207], [0.735834, 5.009558, 18.890372], [2.192516, 7.469989, 19.694594], [0.736857, 1.19924, 20.345273], [2.192516, 3.624494, 20.974203], [0.735483, 6.046945, 21.718811], [2.192516, 8.487601, 22.410159], [0.737644, 1.310075, 0.337981], [2.192516, 3.757514, 1.023087], [0.736536, 6.196807, 1.765627], [2.192516, 8.599073, 2.441755], [0.735367, 2.29682, 3.031486], [2.192516, 4.795527, 3.818068], [0.743007, 7.134699, 4.594067], [2.192516, 0.861109, 5.214659], [2.192516, 6.558606, 17.000997], [0.731919, 2.205391, 15.761094], [2.192516, 4.56997, 15.103191], [0.730004, 7.030362, 14.593784], [2.192516, 0.619557, 13.900736], [0.733618, 3.047315, 13.047083], [2.192516, 5.498954, 12.418863], [0.731255, 7.930924, 11.829025], [2.192516, 1.56734, 11.019058], [0.744919, 3.991041, 10.320439], [2.192516, 6.489037, 9.756563], [0.686277, 8.880259, 9.018055], [2.192516, 2.434873, 8.056171], [0.738214, 5.094288, 7.676012], [2.192516, 7.522836, 7.039244], [0.695924, 3.263799, 5.658584], [3.650567, 8.948836, 17.642953], [5.109543, 2.659149, 18.182777], [3.649199, 5.009558, 18.890372], [5.108149, 7.470848, 19.698512], [3.648175, 1.19924, 20.345273], [5.10746, 3.624287, 20.968466], [3.64955, 6.046945, 21.718811], [5.102012, 8.496882, 22.401865], [3.647388, 1.310075, 0.337981], [5.108397, 3.754739, 1.016325], [3.648497, 6.196807, 1.765627], [5.105543, 8.608444, 2.425669], [3.649665, 2.29682, 3.031486], [5.129903, 4.813535, 3.783833], [3.642026, 7.134699, 4.594067], [5.104145, 0.821581, 5.173389], [5.106816, 6.561804, 17.006879], [3.653113, 2.205391, 15.761094], [5.112762, 4.570845, 15.113034], [3.655029, 7.030362, 14.593784], [5.106392, 0.631747, 13.870492], [3.651414, 3.047315, 13.047083], [5.11334, 5.510331, 12.429486], [3.653778, 7.930924, 11.829025], [5.108512, 1.604184, 10.996082], [3.640114, 3.991041, 10.320439], [5.137124, 6.472279, 9.763248], [3.698756, 8.880259, 9.018055], [5.117076, 2.547414, 8.096682], [3.646819, 5.094288, 7.676012], [5.12509, 7.485649, 7.007288], [3.689108, 3.263799, 5.658584], [6.566997, 8.946864, 17.643316], [8.024451, 2.659149, 18.182777], [6.566997, 5.011247, 18.888976], [8.025845, 7.470848, 19.698512], [6.566997, 1.198902, 20.345493], [8.026534, 3.624287, 20.968466], [6.566997, 6.04441, 21.713702], [8.031982, 8.496882, 22.401865], [6.566997, 1.31545, 0.334166], [8.025596, 3.754739, 1.016325], [6.566997, 6.215155, 1.725695], [8.02845, 8.608444, 2.425669], [6.566997, 2.298587, 3.038554], [8.00409, 4.813535, 3.783833], [6.566997, 7.151565, 4.56065], [8.029849, 0.821581, 5.173389], [8.027177, 6.561804, 17.006879], [6.566997, 2.197684, 15.758577], [8.021232, 4.570845, 15.113034], [6.566997, 7.045525, 14.597056], [8.027601, 0.631747, 13.870492], [6.566997, 3.04863, 13.045086], [8.020653, 5.510331, 12.429486], [6.566997, 7.964738, 11.810193], [8.025481, 1.604184, 10.996082], [6.566997, 3.994651, 10.339819], [7.996869, 6.472279, 9.763248], [6.566997, 8.969793, 8.943679], [8.016918, 2.547414, 8.096682], [6.566997, 5.089604, 7.674987], [8.008903, 7.485649, 7.007288], [6.566997, 3.233771, 5.684789]]}, "relaxed_by_dft_angstrom": {"symbols": ["Au", "Au", "Au", "Au", "Au", "Au", "Au", "Au", "Au", "Au", "Au", "Au", "Au", "Au", "Au", "Au", "Au", "Au", "Au", "Au", "Au", "Au", "Au", "Au", "Au", "Au", "Au", "Au", "Y", "Au", "Au", "Au", "Au", "Au", "Au", "Au", "Au", "Au", "Au", "Au", "Au", "Au", "Au", "Au", "Au", "Au", "Au", "Au", "Au", "Au", "Au", "Au", "Au", "Au", "Au", "Au", "Au", "Au", "Au", "Au", "Au", "Au", "Au", "Au", "Au", "Au", "Au", "Au", "Au", "Au", "Au", "Au", "Au", "Au", "Au", "Au", "Au", "Au", "Au", "Au", "Au", "Au", "Au", "Au", "Au", "Au", "Au", "Au", "Au", "Au", "Au", "Au", "Au", "Au", "Au", "Au"], "cell": [[8.748961, 0.0, 0.0], [0.0, 8.748961, 0.0], [0.0, 0.874896, 22.723757]], "positions": [[0.733344, 8.953898, 17.647465], [2.192516, 2.669719, 18.172515], [0.736159, 5.014516, 18.893257], [2.192516, 7.472863, 19.694012], [0.737722, 1.202413, 20.344755], [2.192516, 3.624526, 20.970381], [0.733681, 6.042231, 21.717956], [2.192516, 8.479201, 22.398786], [0.737304, 1.312017, 0.334138], [2.192516, 3.756443, 1.022839], [0.734698, 6.189129, 1.760511], [2.192516, 8.592461, 2.412369], [0.73236, 2.29774, 3.02894], [2.192516, 4.794192, 3.817532], [0.743221, 7.134461, 4.583618], [2.192516, 0.855617, 5.165816], [2.192516, 6.564493, 17.00367], [0.73296, 2.201129, 15.758556], [2.192516, 4.571775, 15.106356], [0.72724, 7.029273, 14.601952], [2.192516, 0.616301, 13.905659], [0.734098, 3.047454, 13.048672], [2.192516, 5.501713, 12.422708], [0.735801, 7.936057, 11.841453], [2.192516, 1.57546, 11.011238], [0.746645, 3.998372, 10.328438], [2.192516, 6.509835, 9.756498], [0.674434, 8.881544, 9.017283], [2.192516, 2.41546, 8.050546], [0.744642, 5.085577, 7.687425], [2.192516, 7.53882, 7.031458], [0.696745, 3.256727, 5.66405], [3.651688, 8.953898, 17.647465], [5.109305, 2.667596, 18.177398], [3.648874, 5.014516, 18.893257], [5.110035, 7.476673, 19.700393], [3.64731, 1.202413, 20.344755], [5.106844, 3.623285, 20.969404], [3.651352, 6.042231, 21.717956], [5.103997, 8.494703, 22.395556], [3.647729, 1.312017, 0.334138], [5.110139, 3.754026, 1.019223], [3.650334, 6.189129, 1.760511], [5.105376, 8.604266, 2.414071], [3.652672, 2.29774, 3.02894], [5.129417, 4.812532, 3.789219], [3.641811, 7.134461, 4.583618], [5.104128, 0.812868, 5.168475], [5.107364, 6.563006, 17.013068], [3.652072, 2.201129, 15.758556], [5.11255, 4.571083, 15.1155], [3.657793, 7.029273, 14.601952], [5.107461, 0.632241, 13.869563], [3.650934, 3.047454, 13.048672], [5.113495, 5.524085, 12.438764], [3.649231, 7.936057, 11.841453], [5.107907, 1.610342, 10.99232], [3.638388, 3.998372, 10.328438], [5.132463, 6.474989, 9.770087], [3.710599, 8.881544, 9.017283], [5.118245, 2.534357, 8.095636], [3.64039, 5.085577, 7.687425], [5.123277, 7.466691, 7.002644], [3.688287, 3.256727, 5.66405], [6.566997, 8.952104, 17.642313], [8.024689, 2.667596, 18.177398], [6.566997, 5.014282, 18.896087], [8.023959, 7.476673, 19.700393], [6.566997, 1.206579, 20.342784], [8.027149, 3.623285, 20.969404], [6.566997, 6.041691, 21.71446], [8.029996, 8.494703, 22.395556], [6.566997, 1.317042, 0.337729], [8.023855, 3.754026, 1.019223], [6.566997, 6.210936, 1.72701], [8.028618, 8.604266, 2.414071], [6.566997, 2.296093, 3.046147], [8.004576, 4.812532, 3.789219], [6.566997, 7.149144, 4.560004], [8.029866, 0.812868, 5.168475], [8.02663, 6.563006, 17.013068], [6.566997, 2.200135, 15.756726], [8.021443, 4.571083, 15.1155], [6.566997, 7.051397, 14.607498], [8.026532, 0.632241, 13.869563], [6.566997, 3.051719, 13.044881], [8.020498, 5.524085, 12.438764], [6.566997, 7.9728, 11.811306], [8.026086, 1.610342, 10.99232], [6.566997, 4.000485, 10.355066], [8.00153, 6.474989, 9.770087], [6.566997, 8.962593, 8.938382], [8.015749, 2.534357, 8.095636], [6.566997, 5.075533, 7.696029], [8.010717, 7.466691, 7.002644], [6.566997, 3.229716, 5.68925]]}}, {"cell": "clean Σ11(113) tilt boundary", "k_mesh": [4, 4, 2], "energy_eV": -1263695.1050534805, "stress_GPa": [[1.6013, 0.0228, -0.0602], [0.0228, 1.009, -0.0839], [-0.0602, -0.0839, 0.1366]], "total_site_moment_bohr_magnetons": 0.0, "start_made_by": "relaxation in the learned potential PET-OMat", "start_angstrom": {"symbols": ["Au", "Au", "Au", "Au", "Au", "Au", "Au", "Au", "Au", "Au", "Au", "Au", "Au", "Au", "Au", "Au", "Au", "Au", "Au", "Au", "Au", "Au", "Au", "Au", "Au", "Au", "Au", "Au", "Au", "Au", "Au", "Au", "Au", "Au", "Au", "Au", "Au", "Au", "Au", "Au", "Au", "Au", "Au", "Au", "Au", "Au", "Au", "Au", "Au", "Au", "Au", "Au", "Au", "Au", "Au", "Au", "Au", "Au", "Au", "Au", "Au", "Au", "Au", "Au", "Au", "Au", "Au", "Au", "Au", "Au", "Au", "Au", "Au", "Au", "Au", "Au", "Au", "Au", "Au", "Au", "Au", "Au", "Au", "Au", "Au", "Au", "Au", "Au", "Au", "Au", "Au", "Au", "Au", "Au", "Au", "Au"], "cell": [[8.748961, 0.0, -0.0], [0.0, 9.672341, 0.0], [-1.45816, 0.322411, 20.203903]], "positions": [[1.474496, 0.889188, 15.903014], [1.472455, 3.501271, 17.052538], [0.012107, 1.27836, 18.371809], [0.009896, 3.880504, 19.562474], [2.925532, 1.340649, 0.649553], [2.923322, 3.942793, 1.840217], [1.462973, 1.719882, 3.159488], [1.460933, 4.331966, 4.309012], [0.013176, 3.117841, 14.535569], [1.46879, 0.89803, 13.159774], [1.469209, 3.515287, 12.022887], [0.009664, 1.307419, 10.686783], [2.925765, 3.913735, 9.525243], [1.46622, 1.705866, 8.18914], [1.466639, 4.323123, 7.052253], [2.922253, 2.103312, 5.676458], [2.932656, 5.725358, 15.903014], [2.930615, 8.337442, 17.052538], [1.470267, 6.114531, 18.371809], [1.468057, 8.716675, 19.562474], [4.383692, 6.17682, 0.649553], [4.381482, 8.778964, 1.840217], [2.921134, 6.556053, 3.159488], [2.919093, 9.168136, 4.309012], [1.471336, 7.954012, 14.535569], [2.92695, 5.734201, 13.159774], [2.927369, 8.351458, 12.022887], [1.467824, 6.143589, 10.686783], [4.383925, 8.749905, 9.525243], [2.92438, 6.542037, 8.18914], [2.924799, 9.159294, 7.052253], [4.380413, 6.939483, 5.676458], [4.390816, 0.889188, 15.903014], [4.388776, 3.501271, 17.052538], [2.928428, 1.27836, 18.371809], [2.926217, 3.880504, 19.562474], [5.841853, 1.340649, 0.649553], [5.839642, 3.942793, 1.840217], [4.379294, 1.719882, 3.159488], [4.377253, 4.331966, 4.309012], [2.929496, 3.117841, 14.535569], [4.38511, 0.89803, 13.159774], [4.385529, 3.515287, 12.022887], [2.925984, 1.307419, 10.686783], [5.842086, 3.913735, 9.525243], [4.382541, 1.705866, 8.18914], [4.382959, 4.323123, 7.052253], [5.838574, 2.103312, 5.676458], [5.848977, 5.725358, 15.903014], [5.846936, 8.337442, 17.052538], [4.386588, 6.114531, 18.371809], [4.384377, 8.716675, 19.562474], [7.300013, 6.17682, 0.649553], [7.297802, 8.778964, 1.840217], [5.837454, 6.556053, 3.159488], [5.835413, 9.168136, 4.309012], [4.387656, 7.954012, 14.535569], [5.84327, 5.734201, 13.159774], [5.843689, 8.351458, 12.022887], [4.384144, 6.143589, 10.686783], [7.300246, 8.749905, 9.525243], [5.840701, 6.542037, 8.18914], [5.84112, 9.159294, 7.052253], [7.296734, 6.939483, 5.676458], [7.307137, 0.889188, 15.903014], [7.305096, 3.501271, 17.052538], [5.844748, 1.27836, 18.371809], [5.842537, 3.880504, 19.562474], [0.009212, 1.340649, 0.649553], [0.007001, 3.942793, 1.840217], [7.295614, 1.719882, 3.159488], [7.293574, 4.331966, 4.309012], [5.845817, 3.117841, 14.535569], [7.301431, 0.89803, 13.159774], [7.30185, 3.515287, 12.022887], [5.842305, 1.307419, 10.686783], [0.009445, 3.913735, 9.525243], [7.298861, 1.705866, 8.18914], [7.29928, 4.323123, 7.052253], [0.005933, 2.103312, 5.676458], [0.016336, 5.725358, 15.903014], [0.014295, 8.337442, 17.052538], [7.302908, 6.114531, 18.371809], [7.300698, 8.716675, 19.562474], [1.467372, 6.17682, 0.649553], [1.465161, 8.778964, 1.840217], [0.004813, 6.556053, 3.159488], [0.002772, 9.168136, 4.309012], [7.303977, 7.954012, 14.535569], [0.010629, 5.734201, 13.159774], [0.011048, 8.351458, 12.022887], [7.300465, 6.143589, 10.686783], [1.467605, 8.749905, 9.525243], [0.00806, 6.542037, 8.18914], [0.008479, 9.159294, 7.052253], [1.464093, 6.939483, 5.676458]]}, "relaxed_by_dft_angstrom": {"symbols": ["Au", "Au", "Au", "Au", "Au", "Au", "Au", "Au", "Au", "Au", "Au", "Au", "Au", "Au", "Au", "Au", "Au", "Au", "Au", "Au", "Au", "Au", "Au", "Au", "Au", "Au", "Au", "Au", "Au", "Au", "Au", "Au", "Au", "Au", "Au", "Au", "Au", "Au", "Au", "Au", "Au", "Au", "Au", "Au", "Au", "Au", "Au", "Au", "Au", "Au", "Au", "Au", "Au", "Au", "Au", "Au", "Au", "Au", "Au", "Au", "Au", "Au", "Au", "Au", "Au", "Au", "Au", "Au", "Au", "Au", "Au", "Au", "Au", "Au", "Au", "Au", "Au", "Au", "Au", "Au", "Au", "Au", "Au", "Au", "Au", "Au", "Au", "Au", "Au", "Au", "Au", "Au", "Au", "Au", "Au", "Au"], "cell": [[8.748961, 0.0, 0.0], [0.0, 9.672341, 0.0], [-1.45816, 0.322411, 20.203903]], "positions": [[1.462733, 0.82337, 15.901835], [1.465332, 3.448402, 17.048125], [0.008065, 1.247848, 18.374719], [0.009498, 3.867455, 19.557189], [2.92593, 1.353698, 0.654838], [2.927363, 3.973306, 1.837307], [1.470097, 1.772751, 3.163901], [1.472696, 4.397784, 4.310191], [0.010022, 3.039723, 14.536268], [1.473554, 0.843399, 13.15572], [1.470501, 3.47619, 12.028495], [0.010741, 1.298794, 10.679949], [2.924688, 3.92236, 9.532078], [1.464928, 1.744964, 8.183531], [1.461875, 4.377754, 7.056307], [2.925407, 2.181431, 5.675758], [2.920893, 5.65954, 15.901835], [2.923492, 8.284573, 17.048125], [1.466226, 6.084018, 18.374719], [1.467659, 8.703626, 19.557189], [4.384091, 6.189869, 0.654838], [4.385524, 8.809476, 1.837307], [2.928257, 6.608922, 3.163901], [2.930856, 9.233954, 4.310191], [1.468182, 7.875893, 14.536268], [2.931714, 5.67957, 13.15572], [2.928662, 8.31236, 12.028495], [1.468901, 6.134964, 10.679949], [4.382848, 8.75853, 9.532078], [2.923088, 6.581134, 8.183531], [2.920035, 9.213925, 7.056307], [4.383567, 7.017601, 5.675758], [4.379053, 0.82337, 15.901835], [4.381652, 3.448402, 17.048125], [2.924386, 1.247848, 18.374719], [2.925819, 3.867455, 19.557189], [5.842251, 1.353698, 0.654838], [5.843684, 3.973306, 1.837307], [4.386417, 1.772751, 3.163901], [4.389017, 4.397784, 4.310191], [2.926343, 3.039723, 14.536268], [4.389874, 0.843399, 13.15572], [4.386822, 3.47619, 12.028495], [2.927061, 1.298794, 10.679949], [5.841008, 3.92236, 9.532078], [4.381248, 1.744964, 8.183531], [4.378195, 4.377754, 7.056307], [5.841727, 2.181431, 5.675758], [5.837213, 5.65954, 15.901835], [5.839812, 8.284573, 17.048125], [4.382546, 6.084018, 18.374719], [4.383979, 8.703626, 19.557189], [7.300411, 6.189869, 0.654838], [7.301844, 8.809476, 1.837307], [5.844578, 6.608922, 3.163901], [5.847177, 9.233954, 4.310191], [4.384503, 7.875893, 14.536268], [5.848035, 5.67957, 13.15572], [5.844982, 8.31236, 12.028495], [4.385221, 6.134964, 10.679949], [7.299168, 8.75853, 9.532078], [5.839408, 6.581134, 8.183531], [5.836355, 9.213925, 7.056307], [7.299887, 7.017601, 5.675758], [7.295373, 0.82337, 15.901835], [7.297973, 3.448402, 17.048125], [5.840706, 1.247848, 18.374719], [5.842139, 3.867455, 19.557189], [0.00961, 1.353698, 0.654838], [0.011043, 3.973306, 1.837307], [7.302738, 1.772751, 3.163901], [7.305337, 4.397784, 4.310191], [5.842663, 3.039723, 14.536268], [7.306195, 0.843399, 13.15572], [7.303142, 3.47619, 12.028495], [5.843382, 1.298794, 10.679949], [0.008368, 3.92236, 9.532078], [7.297568, 1.744964, 8.183531], [7.294516, 4.377754, 7.056307], [0.009086, 2.181431, 5.675758], [0.004572, 5.65954, 15.901835], [0.007172, 8.284573, 17.048125], [7.298866, 6.084018, 18.374719], [7.300299, 8.703626, 19.557189], [1.46777, 6.189869, 0.654838], [1.469203, 8.809476, 1.837307], [0.011937, 6.608922, 3.163901], [0.014536, 9.233954, 4.310191], [7.300823, 7.875893, 14.536268], [0.015394, 5.67957, 13.15572], [0.012341, 8.31236, 12.028495], [7.301542, 6.134964, 10.679949], [1.466528, 8.75853, 9.532078], [0.006767, 6.581134, 8.183531], [0.003715, 9.213925, 7.056307], [1.467247, 7.017601, 5.675758]]}}, {"cell": "Σ11(113) tilt boundary with one Y", "site": "in place of one Au, 0.1 Å from site 3, with like sites only 2.92 Å apart, 12 neighbours at 2.94–3.06 Å and the next at 4.05", "energy_from_the_grain_eV": -0.29, "k_mesh": [4, 4, 2], "energy_eV": -1254394.1945745414, "stress_GPa": [[0.9611, 0.0224, -0.0295], [0.0224, 0.3357, -0.0601], [-0.0295, -0.0601, -0.6849]], "total_site_moment_bohr_magnetons": 0.0, "start_made_by": "relaxation in the learned potential PET-OMat", "start_angstrom": {"symbols": ["Au", "Au", "Au", "Au", "Au", "Au", "Au", "Au", "Au", "Au", "Au", "Au", "Au", "Au", "Au", "Au", "Au", "Au", "Au", "Au", "Au", "Au", "Au", "Au", "Au", "Au", "Au", "Au", "Au", "Au", "Au", "Y", "Au", "Au", "Au", "Au", "Au", "Au", "Au", "Au", "Au", "Au", "Au", "Au", "Au", "Au", "Au", "Au", "Au", "Au", "Au", "Au", "Au", "Au", "Au", "Au", "Au", "Au", "Au", "Au", "Au", "Au", "Au", "Au", "Au", "Au", "Au", "Au", "Au", "Au", "Au", "Au", "Au", "Au", "Au", "Au", "Au", "Au", "Au", "Au", "Au", "Au", "Au", "Au", "Au", "Au", "Au", "Au", "Au", "Au", "Au", "Au", "Au", "Au", "Au", "Au"], "cell": [[8.748961, 0.0, 0.0], [0.0, 9.672341, 0.0], [-1.45816, 0.322411, 20.203903]], "positions": [[1.460733, 0.787881, 15.904168], [1.465526, 3.408031, 17.051494], [0.008645, 1.228857, 18.375467], [0.00964, 3.851451, 19.551798], [2.923051, 1.34039, 0.654863], [2.924527, 3.974136, 1.821463], [1.466855, 1.854959, 3.16154], [1.483418, 4.486986, 4.315776], [0.006906, 3.005194, 14.546686], [1.471747, 0.819822, 13.160767], [1.470162, 3.455275, 12.043457], [0.011668, 1.314044, 10.683715], [2.923271, 3.918821, 9.555441], [1.458401, 1.823842, 8.197127], [1.474773, 4.462029, 7.059905], [2.925346, 2.203123, 5.681658], [2.915856, 5.622939, 15.911416], [2.921596, 8.253118, 17.051256], [1.469012, 6.057282, 18.371436], [1.469255, 8.691283, 19.556227], [4.386383, 6.16012, 0.618766], [4.388498, 8.786388, 1.828512], [2.921303, 6.627804, 3.105862], [2.920734, 9.272514, 4.306558], [1.466035, 7.849392, 14.547492], [2.934632, 5.649274, 13.177269], [2.9288, 8.289697, 12.041816], [1.459737, 6.134349, 10.739232], [4.383259, 8.733363, 9.551224], [2.917807, 6.596917, 8.248451], [2.903889, 9.249891, 7.07278], [4.385727, 6.994129, 5.676677], [4.376106, 0.787976, 15.903642], [4.378767, 3.411691, 17.049809], [2.925379, 1.218127, 18.375656], [2.92867, 3.833019, 19.55273], [5.848148, 1.341271, 0.654785], [5.852068, 3.974212, 1.823478], [4.391389, 1.745112, 3.134864], [4.389469, 4.36067, 4.28758], [2.924616, 3.003843, 14.543306], [4.388124, 0.812019, 13.160795], [4.387991, 3.441514, 12.04316], [2.923787, 1.281043, 10.689363], [5.847976, 3.920487, 9.555679], [4.383018, 1.720503, 8.22113], [4.380853, 4.346095, 7.082626], [5.847535, 2.205638, 5.68063], [5.828221, 5.625312, 15.902756], [5.836626, 8.258395, 17.049118], [4.383224, 6.056943, 18.36453], [4.385226, 8.69131, 19.553802], [7.313984, 6.197186, 0.602857], [7.314262, 8.83695, 1.831686], [5.856857, 6.629242, 3.104856], [5.867323, 9.272299, 4.306554], [4.38152, 7.844884, 14.543986], [5.849441, 5.649053, 13.171548], [5.844905, 8.29074, 12.039674], [4.387515, 6.102098, 10.722499], [7.310125, 8.77627, 9.549065], [5.850131, 6.597797, 8.246732], [5.850366, 9.251573, 7.07232], [7.32291, 7.11902, 5.679086], [7.29327, 0.790891, 15.904936], [7.294786, 3.414169, 17.050501], [5.840317, 1.229267, 18.373724], [5.845699, 3.851265, 19.552479], [0.010566, 1.373951, 0.659785], [0.013898, 4.02686, 1.8316], [7.315917, 1.855687, 3.161982], [7.296867, 4.488907, 4.316257], [5.840042, 3.004784, 14.544277], [7.303623, 0.819474, 13.161177], [7.306826, 3.454459, 12.042701], [5.848044, 1.282294, 10.688703], [0.011588, 3.970163, 9.547479], [7.306766, 1.82495, 8.19646], [7.288898, 4.463384, 7.060339], [0.011916, 2.29476, 5.680566], [0.007988, 5.625225, 15.92389], [0.006157, 8.259889, 17.052838], [7.295578, 6.0644, 18.346645], [7.301628, 8.709078, 19.547874], [1.454963, 6.19657, 0.604012], [1.460657, 8.836011, 1.832041], [0.014768, 6.672366, 3.139677], [0.020998, 9.333749, 4.307567], [7.297805, 7.848341, 14.546705], [0.016458, 5.649119, 13.198109], [0.011765, 8.301368, 12.050539], [7.318144, 6.13493, 10.736582], [1.456683, 8.775752, 9.549901], [0.010298, 6.639403, 8.213454], [0.002665, 9.311387, 7.072487], [1.446991, 7.117155, 5.680168]]}, "relaxed_by_dft_angstrom": {"symbols": ["Au", "Au", "Au", "Au", "Au", "Au", "Au", "Au", "Au", "Au", "Au", "Au", "Au", "Au", "Au", "Au", "Au", "Au", "Au", "Au", "Au", "Au", "Au", "Au", "Au", "Au", "Au", "Au", "Au", "Au", "Au", "Y", "Au", "Au", "Au", "Au", "Au", "Au", "Au", "Au", "Au", "Au", "Au", "Au", "Au", "Au", "Au", "Au", "Au", "Au", "Au", "Au", "Au", "Au", "Au", "Au", "Au", "Au", "Au", "Au", "Au", "Au", "Au", "Au", "Au", "Au", "Au", "Au", "Au", "Au", "Au", "Au", "Au", "Au", "Au", "Au", "Au", "Au", "Au", "Au", "Au", "Au", "Au", "Au", "Au", "Au", "Au", "Au", "Au", "Au", "Au", "Au", "Au", "Au", "Au", "Au"], "cell": [[8.748961, 0.0, 0.0], [0.0, 9.672341, 0.0], [-1.45816, 0.322411, 20.203903]], "positions": [[1.464568, 0.789598, 15.906474], [1.46507, 3.410919, 17.05395], [0.006368, 1.230379, 18.379581], [0.006431, 3.863578, 19.550779], [2.923987, 1.355465, 0.651757], [2.926224, 3.982048, 1.818459], [1.46677, 1.850493, 3.157968], [1.485905, 4.475978, 4.314594], [0.010187, 3.007455, 14.547988], [1.469784, 0.825669, 13.160043], [1.469082, 3.464971, 12.043747], [0.011834, 1.318222, 10.683169], [2.924777, 3.928747, 9.556112], [1.462964, 1.816924, 8.196445], [1.473161, 4.446893, 7.058752], [2.92644, 2.185271, 5.680223], [2.918355, 5.620933, 15.91149], [2.923462, 8.253213, 17.051482], [1.467711, 6.067948, 18.368419], [1.469676, 8.701717, 19.560991], [4.387332, 6.173121, 0.619606], [4.38699, 8.795438, 1.834025], [2.923005, 6.625255, 3.1075], [2.916837, 9.257967, 4.310075], [1.468483, 7.854692, 14.545111], [2.933339, 5.660491, 13.175605], [2.9299, 8.30372, 12.038539], [1.460737, 6.140707, 10.736604], [4.383831, 8.748858, 9.547874], [2.917116, 6.594784, 8.245257], [2.909841, 9.237417, 7.070003], [4.385467, 6.953741, 5.679253], [4.379652, 0.787471, 15.907178], [4.38107, 3.410705, 17.053846], [2.923148, 1.223304, 18.373836], [2.9251, 3.84763, 19.54609], [5.847067, 1.352381, 0.646439], [5.848702, 3.9795, 1.817389], [4.389564, 1.737482, 3.129797], [4.392649, 4.341367, 4.28369], [2.926061, 3.007114, 14.542762], [4.388561, 0.820129, 13.163358], [4.38755, 3.454477, 12.048214], [2.923086, 1.298105, 10.696159], [5.844698, 3.927283, 9.557654], [4.382846, 1.717337, 8.224654], [4.381211, 4.332844, 7.083398], [5.845541, 2.184928, 5.680751], [5.827413, 5.620229, 15.902854], [5.838405, 8.257116, 17.048938], [4.382191, 6.066148, 18.364338], [4.382322, 8.700813, 19.558246], [7.310751, 6.202628, 0.607196], [7.312317, 8.841563, 1.830953], [5.854943, 6.624275, 3.111666], [5.862998, 9.256939, 4.311241], [4.38419, 7.848305, 14.542757], [5.851312, 5.659241, 13.170375], [5.842665, 8.303561, 12.035795], [4.384282, 6.116625, 10.723818], [7.311032, 8.780974, 9.551556], [5.847802, 6.594283, 8.250051], [5.855061, 9.238006, 7.07126], [7.327307, 7.095507, 5.685023], [7.296345, 0.788163, 15.905719], [7.295877, 3.412504, 17.051022], [5.843188, 1.229471, 18.377123], [5.84399, 3.861269, 19.550125], [0.010952, 1.380282, 0.660353], [0.011866, 4.029479, 1.830255], [7.307973, 1.848822, 3.159878], [7.299174, 4.474596, 4.315257], [5.841443, 3.006364, 14.544792], [7.30561, 0.824652, 13.159357], [7.305778, 3.461994, 12.04311], [5.847229, 1.296583, 10.69188], [0.010974, 3.970409, 9.54663], [7.306707, 1.817711, 8.197679], [7.286979, 4.448174, 7.059418], [0.011632, 2.272787, 5.678517], [0.009648, 5.622898, 15.920763], [0.008809, 8.260165, 17.050384], [7.2948, 6.066256, 18.343042], [7.300369, 8.705351, 19.55061], [1.458736, 6.202408, 0.606145], [1.461593, 8.840848, 1.831062], [0.012804, 6.665028, 3.136358], [0.015388, 9.324367, 4.306363], [7.299874, 7.85041, 14.545312], [0.015672, 5.650573, 13.194923], [0.011749, 8.301833, 12.048552], [7.312461, 6.13923, 10.735372], [1.459318, 8.782152, 9.551483], [0.009729, 6.627784, 8.219495], [0.008484, 9.297349, 7.073033], [1.444012, 7.094806, 5.678889]]}}, {"cell": "Σ11(113) tilt boundary with one Y", "site": "in place of one Au, 0.0 Å from site 2, with like sites only 2.92 Å apart, 12 neighbours at 2.92–2.99 Å and the next at 4.05", "energy_from_the_grain_eV": -0.124, "k_mesh": [4, 4, 2], "energy_eV": -1254394.0286659924, "stress_GPa": [[0.9668, 0.0148, -0.0308], [0.0148, 0.2759, -0.0032], [-0.0308, -0.0032, -0.6878]], "total_site_moment_bohr_magnetons": 0.0, "start_made_by": "relaxation in the learned potential PET-OMat", "start_angstrom": {"symbols": ["Au", "Y", "Au", "Au", "Au", "Au", "Au", "Au", "Au", "Au", "Au", "Au", "Au", "Au", "Au", "Au", "Au", "Au", "Au", "Au", "Au", "Au", "Au", "Au", "Au", "Au", "Au", "Au", "Au", "Au", "Au", "Au", "Au", "Au", "Au", "Au", "Au", "Au", "Au", "Au", "Au", "Au", "Au", "Au", "Au", "Au", "Au", "Au", "Au", "Au", "Au", "Au", "Au", "Au", "Au", "Au", "Au", "Au", "Au", "Au", "Au", "Au", "Au", "Au", "Au", "Au", "Au", "Au", "Au", "Au", "Au", "Au", "Au", "Au", "Au", "Au", "Au", "Au", "Au", "Au", "Au", "Au", "Au", "Au", "Au", "Au", "Au", "Au", "Au", "Au", "Au", "Au", "Au", "Au", "Au", "Au"], "cell": [[8.748961, 0.0, 0.0], [0.0, 9.672341, 0.0], [-1.45816, 0.322411, 20.203903]], "positions": [[1.470034, 0.710933, 15.874283], [1.45691, 3.397245, 17.045598], [-0.007527, 1.193413, 18.402096], [-0.007518, 3.859906, 19.604678], [2.926433, 1.376482, 0.671128], [2.92956, 4.002908, 1.865709], [1.473548, 1.799558, 3.174032], [1.479525, 4.428842, 4.329185], [-0.007449, 3.02077, 14.486496], [1.466471, 0.837637, 13.14227], [1.473102, 3.476781, 11.993601], [0.010223, 1.302268, 10.67836], [2.928934, 3.938209, 9.52159], [1.469868, 1.767224, 8.186122], [1.464138, 4.405551, 7.064857], [2.92823, 2.208075, 5.680173], [2.933758, 5.657021, 15.87721], [2.936403, 8.245674, 17.070577], [1.465876, 6.09259, 18.392197], [1.471006, 8.714156, 19.600772], [4.387865, 6.195642, 0.679306], [4.390322, 8.830127, 1.853162], [2.931725, 6.641978, 3.178218], [2.931433, 9.265267, 4.317465], [1.465242, 7.792646, 14.505475], [2.949081, 5.659153, 13.129412], [2.929271, 8.31481, 12.032671], [1.473307, 6.151815, 10.672786], [4.380365, 8.775482, 9.528181], [2.92472, 6.608597, 8.182231], [2.922614, 9.242189, 7.059097], [4.384945, 7.048902, 5.683981], [4.37291, 0.81302, 15.908235], [4.388365, 3.430253, 17.044983], [2.940831, 1.19526, 18.399044], [2.941488, 3.860465, 19.602516], [5.851714, 1.350429, 0.676406], [5.857726, 3.984311, 1.889698], [4.388166, 1.798748, 3.17275], [4.390881, 4.428328, 4.323503], [2.930453, 3.02007, 14.486246], [4.394465, 0.843222, 13.150359], [4.406237, 3.47593, 11.98182], [2.930346, 1.304001, 10.677126], [5.840957, 3.942613, 9.506178], [4.383644, 1.767457, 8.181862], [4.376801, 4.407245, 7.056004], [5.843975, 2.211097, 5.686554], [5.828355, 5.662056, 15.893763], [5.842748, 8.272253, 17.054923], [4.383416, 6.052142, 18.382648], [4.404069, 8.65689, 19.590839], [7.302641, 6.158222, 0.681552], [7.303562, 8.814309, 1.859995], [5.848936, 6.638485, 3.182064], [5.845853, 9.265734, 4.322156], [4.391828, 7.898795, 14.52644], [5.852127, 5.680914, 13.149163], [5.842584, 8.309594, 12.013426], [4.386834, 6.151099, 10.670666], [7.303878, 8.774436, 9.530663], [5.840769, 6.609892, 8.185956], [5.840143, 9.242603, 7.062106], [7.300883, 7.054215, 5.688792], [7.313836, 0.814066, 15.908114], [7.2755, 3.429562, 17.046442], [5.842443, 1.215866, 18.391249], [5.842418, 3.846198, 19.584279], [-0.00033, 1.350629, 0.678611], [0.003565, 3.984683, 1.89226], [7.305029, 1.797662, 3.189317], [7.308478, 4.436604, 4.352116], [5.836412, 3.033603, 14.515235], [7.288783, 0.842955, 13.149996], [7.286024, 3.476272, 11.981619], [5.843785, 1.299724, 10.668157], [0.01514, 3.937242, 9.529419], [7.303081, 1.7652, 8.186664], [7.304154, 4.407373, 7.078611], [0.013838, 2.209765, 5.686972], [-0.027242, 5.657662, 15.877164], [-1e-06, 8.247351, 17.068313], [7.298834, 6.051955, 18.382137], [7.286343, 8.65561, 19.591318], [1.468859, 6.19567, 0.67965], [1.467261, 8.830086, 1.853189], [0.014967, 6.637427, 3.182855], [0.017216, 9.265594, 4.322829], [7.286485, 7.898804, 14.525274], [0.007369, 5.65791, 13.129454], [0.008213, 8.313039, 12.032772], [7.305142, 6.15021, 10.671356], [1.469488, 8.776931, 9.536437], [0.01297, 6.611632, 8.186655], [0.009521, 9.24321, 7.063286], [1.468702, 7.049174, 5.682925]]}, "relaxed_by_dft_angstrom": {"symbols": ["Au", "Y", "Au", "Au", "Au", "Au", "Au", "Au", "Au", "Au", "Au", "Au", "Au", "Au", "Au", "Au", "Au", "Au", "Au", "Au", "Au", "Au", "Au", "Au", "Au", "Au", "Au", "Au", "Au", "Au", "Au", "Au", "Au", "Au", "Au", "Au", "Au", "Au", "Au", "Au", "Au", "Au", "Au", "Au", "Au", "Au", "Au", "Au", "Au", "Au", "Au", "Au", "Au", "Au", "Au", "Au", "Au", "Au", "Au", "Au", "Au", "Au", "Au", "Au", "Au", "Au", "Au", "Au", "Au", "Au", "Au", "Au", "Au", "Au", "Au", "Au", "Au", "Au", "Au", "Au", "Au", "Au", "Au", "Au", "Au", "Au", "Au", "Au", "Au", "Au", "Au", "Au", "Au", "Au", "Au", "Au"], "cell": [[8.748961, 0.0, 0.0], [0.0, 9.672341, 0.0], [-1.45816, 0.322411, 20.203903]], "positions": [[1.464529, 0.742675, 15.872059], [1.464, 3.412683, 17.056904], [-0.009506, 1.197602, 18.400432], [-0.0089, 3.85043, 19.607424], [2.926701, 1.364797, 0.676636], [2.927422, 3.997644, 1.868657], [1.475114, 1.793136, 3.177628], [1.479319, 4.427398, 4.328549], [0.007708, 3.038981, 14.491759], [1.470557, 0.83738, 13.143293], [1.474015, 3.481453, 12.005596], [0.009297, 1.303159, 10.684164], [2.924233, 3.934812, 9.523516], [1.467241, 1.762738, 8.188572], [1.463766, 4.404517, 7.065842], [2.928915, 2.210646, 5.686286], [2.948144, 5.669574, 15.887842], [2.928387, 8.262281, 17.063426], [1.46493, 6.085379, 18.394104], [1.466356, 8.707492, 19.5953], [4.385285, 6.186189, 0.67665], [4.39021, 8.817168, 1.84805], [2.931071, 6.640471, 3.181217], [2.933458, 9.266123, 4.317054], [1.468539, 7.801453, 14.514738], [2.949037, 5.670529, 13.139075], [2.928396, 8.313127, 12.025763], [1.469163, 6.144608, 10.676564], [4.379923, 8.772428, 9.524646], [2.922226, 6.609584, 8.184613], [2.923923, 9.241898, 7.059731], [4.387999, 7.049264, 5.683025], [4.372431, 0.830371, 15.905831], [4.395073, 3.438683, 17.056642], [2.9412, 1.199265, 18.40011], [2.938361, 3.85337, 19.609353], [5.850614, 1.339291, 0.676647], [5.853124, 3.976562, 1.891975], [4.384465, 1.795223, 3.173744], [4.393818, 4.429229, 4.324592], [2.93108, 3.041051, 14.497573], [4.395691, 0.849005, 13.145317], [4.401236, 3.478956, 11.98417], [2.928426, 1.304615, 10.679014], [5.839421, 3.940705, 9.50407], [4.38491, 1.766868, 8.181744], [4.374242, 4.408715, 7.058688], [5.84659, 2.20568, 5.684986], [5.835086, 5.668059, 15.887605], [5.840679, 8.277099, 17.049208], [4.38254, 6.049233, 18.380784], [4.40075, 8.646007, 19.583873], [7.303043, 6.144128, 0.677922], [7.30354, 8.802331, 1.850296], [5.849779, 6.634088, 3.178289], [5.847809, 9.266111, 4.315486], [4.398177, 7.920482, 14.523914], [5.848868, 5.684185, 13.144694], [5.842038, 8.309557, 12.007581], [4.38187, 6.144924, 10.670754], [7.304446, 8.772312, 9.528255], [5.841366, 6.606756, 8.187016], [5.841206, 9.237496, 7.059959], [7.304041, 7.051148, 5.687177], [7.309372, 0.8274, 15.905835], [7.282047, 3.434808, 17.048453], [5.840438, 1.212488, 18.392564], [5.841675, 3.83849, 19.593451], [0.002469, 1.33657, 0.678442], [0.005074, 3.974344, 1.894638], [7.303818, 1.794001, 3.180768], [7.308218, 4.435051, 4.35139], [5.84183, 3.044698, 14.511287], [7.291368, 0.849474, 13.14581], [7.287513, 3.478571, 11.982716], [5.842017, 1.298645, 10.667214], [0.014611, 3.932083, 9.529611], [7.301325, 1.762921, 8.186032], [7.304285, 4.405952, 7.078032], [0.011813, 2.205253, 5.686803], [-0.025851, 5.666806, 15.883968], [0.003793, 8.258786, 17.062004], [7.297096, 6.045908, 18.378399], [7.284256, 8.644847, 19.581545], [1.468354, 6.184781, 0.675552], [1.467115, 8.816563, 1.85197], [0.013085, 6.631089, 3.179345], [0.014999, 9.26342, 4.316746], [7.283504, 7.91836, 14.521621], [0.001225, 5.666866, 13.136087], [0.007805, 8.310868, 12.031614], [7.303985, 6.143498, 10.670623], [1.466611, 8.774431, 9.537425], [0.013292, 6.609043, 8.186827], [0.010796, 9.240391, 7.061222], [1.470965, 7.050079, 5.68165]]}}, {"cell": "Σ11(113) tilt boundary with one Y", "site": "in place of one Au, 0.0 Å from site 4, with like sites only 2.86 Å apart, 12 neighbours at 2.93–2.99 Å and the next at 4.03", "energy_from_the_grain_eV": -0.059, "k_mesh": [4, 4, 2], "energy_eV": -1254393.9647580073, "stress_GPa": [[0.9102, 0.0324, -0.0376], [0.0324, 0.215, -0.092], [-0.0376, -0.092, -0.6521]], "total_site_moment_bohr_magnetons": 0.0, "start_made_by": "relaxation in the learned potential PET-OMat", "start_angstrom": {"symbols": ["Au", "Au", "Au", "Au", "Au", "Au", "Au", "Au", "Au", "Au", "Au", "Au", "Y", "Au", "Au", "Au", "Au", "Au", "Au", "Au", "Au", "Au", "Au", "Au", "Au", "Au", "Au", "Au", "Au", "Au", "Au", "Au", "Au", "Au", "Au", "Au", "Au", "Au", "Au", "Au", "Au", "Au", "Au", "Au", "Au", "Au", "Au", "Au", "Au", "Au", "Au", "Au", "Au", "Au", "Au", "Au", "Au", "Au", "Au", "Au", "Au", "Au", "Au", "Au", "Au", "Au", "Au", "Au", "Au", "Au", "Au", "Au", "Au", "Au", "Au", "Au", "Au", "Au", "Au", "Au", "Au", "Au", "Au", "Au", "Au", "Au", "Au", "Au", "Au", "Au", "Au", "Au", "Au", "Au", "Au", "Au"], "cell": [[8.748961, 0.0, 0.0], [0.0, 9.672341, 0.0], [-1.45816, 0.322411, 20.203903]], "positions": [[1.463069, 0.797983, 15.928251], [1.467259, 3.433005, 17.066286], [0.009905, 1.232179, 18.390458], [0.010185, 3.862561, 19.562603], [2.923895, 1.353352, 0.659254], [2.929004, 3.98272, 1.808327], [1.467543, 1.790799, 3.160506], [1.475272, 4.427098, 4.258872], [-0.003029, 3.024831, 14.597772], [1.472936, 0.819911, 13.190104], [1.4486, 3.454462, 12.079218], [0.02022, 1.324357, 10.687328], [2.927515, 3.933731, 9.525525], [1.455831, 1.74543, 8.160043], [1.422936, 4.418396, 7.01412], [2.924401, 2.251446, 5.662661], [2.916417, 5.639675, 15.894226], [2.924327, 8.260054, 17.056646], [1.469949, 6.072821, 18.376632], [1.469069, 8.696218, 19.560443], [4.386299, 6.194912, 0.650993], [4.383449, 8.819554, 1.833339], [2.929362, 6.63825, 3.144178], [2.922703, 9.26362, 4.296798], [1.464718, 7.849575, 14.551104], [2.93452, 5.628719, 13.14975], [2.929986, 8.277436, 12.066994], [1.451142, 6.18509, 10.704586], [4.391683, 8.782836, 9.524364], [2.927709, 6.629001, 8.157899], [2.932195, 9.267488, 7.026592], [4.384806, 7.053413, 5.657289], [4.381118, 0.797378, 15.92904], [4.373891, 3.432242, 17.063995], [2.924318, 1.231529, 18.388518], [2.928068, 3.861071, 19.556354], [5.838124, 1.35249, 0.660095], [5.848784, 3.980486, 1.8263], [4.380368, 1.790762, 3.161353], [4.387067, 4.427969, 4.261182], [2.923919, 3.000285, 14.566596], [4.389817, 0.820032, 13.190594], [4.412526, 3.453899, 12.078226], [2.931572, 1.254854, 10.718594], [5.856076, 3.944429, 9.541291], [4.404064, 1.74647, 8.161237], [4.427734, 4.418553, 7.014653], [5.843482, 2.185199, 5.660563], [5.833704, 5.637752, 15.918374], [5.838405, 8.26009, 17.06337], [4.379353, 6.074271, 18.377527], [4.385289, 8.696059, 19.563013], [7.300029, 6.193591, 0.656229], [7.299267, 8.814752, 1.838843], [5.84916, 6.626904, 3.158707], [5.839761, 9.249983, 4.301099], [4.387207, 7.850539, 14.551438], [5.85369, 5.690157, 13.177084], [5.863037, 8.35474, 12.053445], [4.408584, 6.185789, 10.703959], [7.305727, 8.789785, 9.539929], [5.848324, 6.600792, 8.198536], [5.864609, 9.196998, 7.038376], [7.302778, 6.996582, 5.669134], [7.2963, 0.789751, 15.92683], [7.295064, 3.424631, 17.091784], [5.839998, 1.230936, 18.391075], [5.836494, 3.861598, 19.56131], [0.007283, 1.353844, 0.66014], [0.003804, 3.981161, 1.824658], [7.298692, 1.78303, 3.156282], [7.305537, 4.401959, 4.301412], [5.851854, 3.025047, 14.596718], [7.305888, 0.880056, 13.182322], [7.304869, 3.49853, 12.062197], [5.843614, 1.325159, 10.687629], [-0.000945, 3.943579, 9.54166], [7.30482, 1.747242, 8.169822], [7.299669, 4.387177, 7.051449], [0.005837, 2.186315, 5.660742], [-0.001598, 5.63823, 15.918708], [0.00977, 8.260753, 17.062622], [7.29775, 6.074255, 18.382991], [7.300456, 8.69677, 19.565152], [1.466757, 6.195364, 0.65086], [1.465927, 8.81993, 1.834628], [0.009465, 6.627189, 3.158856], [0.005682, 9.249428, 4.3024], [7.300114, 7.870281, 14.555669], [0.013812, 5.689764, 13.178036], [-0.00245, 8.354416, 12.053059], [7.30527, 6.171289, 10.708101], [1.472414, 8.781559, 9.524605], [0.009186, 6.60055, 8.197842], [-0.000406, 9.196923, 7.039266], [1.471634, 7.051537, 5.656405]]}, "relaxed_by_dft_angstrom": {"symbols": ["Au", "Au", "Au", "Au", "Au", "Au", "Au", "Au", "Au", "Au", "Au", "Au", "Y", "Au", "Au", "Au", "Au", "Au", "Au", "Au", "Au", "Au", "Au", "Au", "Au", "Au", "Au", "Au", "Au", "Au", "Au", "Au", "Au", "Au", "Au", "Au", "Au", "Au", "Au", "Au", "Au", "Au", "Au", "Au", "Au", "Au", "Au", "Au", "Au", "Au", "Au", "Au", "Au", "Au", "Au", "Au", "Au", "Au", "Au", "Au", "Au", "Au", "Au", "Au", "Au", "Au", "Au", "Au", "Au", "Au", "Au", "Au", "Au", "Au", "Au", "Au", "Au", "Au", "Au", "Au", "Au", "Au", "Au", "Au", "Au", "Au", "Au", "Au", "Au", "Au", "Au", "Au", "Au", "Au", "Au", "Au"], "cell": [[8.748961, 0.0, 0.0], [0.0, 9.672341, 0.0], [-1.45816, 0.322411, 20.203903]], "positions": [[1.460514, 0.799695, 15.927597], [1.469088, 3.433032, 17.068563], [0.005791, 1.232293, 18.388007], [0.008864, 3.86074, 19.566545], [2.923514, 1.352127, 0.654985], [2.929196, 3.982363, 1.814233], [1.470412, 1.794522, 3.161307], [1.480387, 4.429956, 4.263175], [0.002196, 3.03124, 14.591956], [1.476169, 0.841, 13.188205], [1.454286, 3.469819, 12.060908], [0.018622, 1.326751, 10.683851], [2.92814, 3.939124, 9.507476], [1.452116, 1.73296, 8.164194], [1.413767, 4.405517, 7.013903], [2.928569, 2.245654, 5.668245], [2.920249, 5.641799, 15.900253], [2.924497, 8.261011, 17.056806], [1.467358, 6.068631, 18.3782], [1.465503, 8.693682, 19.558737], [4.384891, 6.196396, 0.650561], [4.383571, 8.822755, 1.832804], [2.928208, 6.643344, 3.144344], [2.927983, 9.266745, 4.301937], [1.468095, 7.860447, 14.550503], [2.934482, 5.643984, 13.15937], [2.928846, 8.298255, 12.064723], [1.451898, 6.190094, 10.710324], [4.385598, 8.776198, 9.528065], [2.926297, 6.606108, 8.162775], [2.928139, 9.250772, 7.034763], [4.382996, 7.039726, 5.661192], [4.382602, 0.800657, 15.928072], [4.375022, 3.434818, 17.065584], [2.923582, 1.23064, 18.387946], [2.926078, 3.859049, 19.56129], [5.840809, 1.354035, 0.657849], [5.84611, 3.980159, 1.828383], [4.381976, 1.793602, 3.160691], [4.382733, 4.429787, 4.26577], [2.925121, 3.011445, 14.564405], [4.389039, 0.838091, 13.189926], [4.405258, 3.466492, 12.062218], [2.931315, 1.268032, 10.719878], [5.85657, 3.944468, 9.541774], [4.404771, 1.733297, 8.164962], [4.437185, 4.40426, 7.017113], [5.849627, 2.175923, 5.661821], [5.836166, 5.636671, 15.914727], [5.838017, 8.256994, 17.060538], [4.379901, 6.071991, 18.380933], [4.384475, 8.696392, 19.562762], [7.301014, 6.190524, 0.656816], [7.298608, 8.816023, 1.839628], [5.848376, 6.628107, 3.157677], [5.840256, 9.249514, 4.304055], [4.385635, 7.858804, 14.545889], [5.852858, 5.693445, 13.174356], [5.864021, 8.366286, 12.057858], [4.407346, 6.189472, 10.710451], [7.303569, 8.78324, 9.543009], [5.84661, 6.588179, 8.201409], [5.862823, 9.18053, 7.043071], [7.302575, 6.988181, 5.667037], [7.295749, 0.79191, 15.924759], [7.297081, 3.429053, 17.090746], [5.838022, 1.233459, 18.386209], [5.835709, 3.860646, 19.563572], [0.006414, 1.352736, 0.658347], [0.005905, 3.977864, 1.825594], [7.301378, 1.781122, 3.15615], [7.307081, 4.400632, 4.297238], [5.851708, 3.029654, 14.590834], [7.306786, 0.894896, 13.179618], [7.306612, 3.502113, 12.055538], [5.841974, 1.324669, 10.684097], [0.000789, 3.945413, 9.536677], [7.303082, 1.735406, 8.170111], [7.298799, 4.3745, 7.048121], [0.008334, 2.176381, 5.661523], [0.000679, 5.636882, 15.915553], [0.00802, 8.258142, 17.063984], [7.296225, 6.071548, 18.383034], [7.295834, 8.69716, 19.565344], [1.465466, 6.195611, 0.650822], [1.467451, 8.823073, 1.834536], [0.008735, 6.628478, 3.157959], [0.012279, 9.249518, 4.303578], [7.302256, 7.873029, 14.554571], [0.015812, 5.698128, 13.174068], [-0.002723, 8.368611, 12.055677], [7.303736, 6.170178, 10.70982], [1.472591, 8.77745, 9.528257], [0.008257, 6.588376, 8.201403], [-0.008446, 9.180097, 7.042041], [1.474407, 7.043025, 5.659861]]}}, {"cell": "clean Σ5(100) twist boundary", "k_mesh": [4, 4, 2], "energy_eV": -1316346.947718376, "stress_GPa": [[1.8846, -0.038, -0.0541], [-0.038, 1.7833, 0.018], [-0.0541, 0.018, 0.1908]], "total_site_moment_bohr_magnetons": 0.0, "start_made_by": "relaxation in the learned potential PET-OMat", "start_angstrom": {"symbols": ["Au", "Au", "Au", "Au", "Au", "Au", "Au", "Au", "Au", "Au", "Au", "Au", "Au", "Au", "Au", "Au", "Au", "Au", "Au", "Au", "Au", "Au", "Au", "Au", "Au", "Au", "Au", "Au", "Au", "Au", "Au", "Au", "Au", "Au", "Au", "Au", "Au", "Au", "Au", "Au", "Au", "Au", "Au", "Au", "Au", "Au", "Au", "Au", "Au", "Au", "Au", "Au", "Au", "Au", "Au", "Au", "Au", "Au", "Au", "Au", "Au", "Au", "Au", "Au", "Au", "Au", "Au", "Au", "Au", "Au", "Au", "Au", "Au", "Au", "Au", "Au", "Au", "Au", "Au", "Au", "Au", "Au", "Au", "Au", "Au", "Au", "Au", "Au", "Au", "Au", "Au", "Au", "Au", "Au", "Au", "Au", "Au", "Au", "Au", "Au"], "cell": [[8.748961, -2.91632, 0.0], [2.91632, 8.748961, 0.0], [1.749792, -0.583264, 21.268301]], "positions": [[10.52832, 2.248546, 17.20622], [4.685574, 2.324675, 16.860195], [4.673985, 5.31329, 17.206249], [7.675675, 2.337467, 17.205697], [10.43812, -0.601266, 17.205359], [11.928068, 3.802462, 19.191777], [6.127068, 3.735578, 19.197805], [9.05504, 0.870618, 19.289798], [3.24663, 0.924336, 19.188972], [3.276237, 3.7679, 19.193999], [0.018773, 0.001207, 0.010574], [10.527249, -0.582976, 21.277035], [10.520151, 2.338549, 21.267928], [2.93247, 2.913242, 0.02152], [2.925372, 5.834768, 0.012413], [1.524553, 1.449329, 2.097671], [10.176384, 1.483891, 2.09545], [10.205991, 4.327455, 2.100476], [4.397581, 4.381173, 1.99965], [7.325553, 1.516214, 2.091643], [2.9243, 3.003246, 4.083229], [3.014501, 5.853057, 4.08409], [5.776946, 2.914324, 4.083752], [8.778636, -0.061499, 4.0832], [8.767047, 2.927117, 4.429254], [2.695462, 1.97962, 14.71824], [10.855504, 3.252784, 14.71735], [4.333188, 4.31359, 14.71738], [6.668658, 2.67314, 14.717902], [9.053063, 0.868845, 15.063404], [4.685056, 2.32728, 12.633801], [4.145741, 6.396571, 12.731822], [9.364015, -1.114792, 12.734627], [8.74641, 2.862464, 12.725794], [11.046468, 1.177823, 12.729601], [9.642631, -3.206745, 10.644724], [9.058894, 0.871101, 10.633778], [2.635133, 2.047729, 10.646564], [10.817488, 3.204062, 10.642885], [4.393726, 4.380691, 10.655671], [8.767564, 2.924512, 8.655648], [2.406153, 4.073968, 8.559848], [4.706211, 2.389328, 8.563655], [4.088606, 6.366584, 8.554822], [9.30688, -1.14478, 8.557627], [10.757159, 3.272172, 6.571209], [4.399557, 4.382946, 6.226045], [6.783963, 2.578652, 6.571547], [9.119432, 0.938202, 6.572069], [2.597117, 1.999008, 6.572098], [4.695679, -0.667775, 17.20622], [10.518215, 5.240995, 16.860195], [7.590305, -0.519351, 17.206249], [1.843034, -0.578853, 17.205697], [7.521799, 5.231375, 17.205359], [6.095427, 0.886142, 19.191777], [9.043388, -2.097063, 19.197805], [6.138719, 6.703259, 19.289798], [9.079271, 3.840657, 19.188972], [9.108878, 6.684221, 19.193999], [5.851414, 2.917528, 0.010574], [7.610928, 5.249665, 21.277035], [4.68751, -0.577771, 21.267928], [8.765111, 5.829563, 0.02152], [5.841692, 0.002127, 0.012413], [7.357194, 4.36565, 2.097671], [4.343743, -1.432429, 2.09545], [4.37335, 1.411135, 2.100476], [7.313901, -1.451468, 1.99965], [4.409232, 7.348855, 2.091643], [8.756941, 5.919566, 4.083229], [5.930821, 0.020416, 4.08409], [11.609587, 5.830644, 4.083752], [5.862316, 5.771142, 4.0832], [2.934406, 0.010796, 4.429254], [8.528103, 4.89594, 14.71824], [5.022863, 0.336463, 14.71735], [7.249509, -1.519051, 14.71738], [9.584978, -3.159501, 14.717902], [6.136743, 6.701486, 15.063404], [10.517697, 5.2436, 12.633801], [7.062061, 0.56393, 12.731822], [6.447695, 4.717849, 12.734627], [2.913769, -0.053857, 12.725794], [5.213827, -1.738497, 12.729601], [6.72631, 2.625896, 10.644724], [6.142574, 6.703742, 10.633778], [8.467774, 4.96405, 10.646564], [4.984847, 0.287742, 10.642885], [7.310047, -1.45195, 10.655671], [2.934923, 0.008191, 8.655648], [5.322473, -1.758673, 8.559848], [10.538852, 5.305648, 8.563655], [7.004926, 0.533943, 8.554822], [6.39056, 4.687861, 8.557627], [4.924518, 0.355851, 6.571209], [7.315878, -1.449695, 6.226045], [3.867642, 8.411293, 6.571547], [6.203112, 6.770843, 6.572069], [8.429758, 4.915328, 6.572098]]}, "relaxed_by_dft_angstrom": {"symbols": ["Au", "Au", "Au", "Au", "Au", "Au", "Au", "Au", "Au", "Au", "Au", "Au", "Au", "Au", "Au", "Au", "Au", "Au", "Au", "Au", "Au", "Au", "Au", "Au", "Au", "Au", "Au", "Au", "Au", "Au", "Au", "Au", "Au", "Au", "Au", "Au", "Au", "Au", "Au", "Au", "Au", "Au", "Au", "Au", "Au", "Au", "Au", "Au", "Au", "Au", "Au", "Au", "Au", "Au", "Au", "Au", "Au", "Au", "Au", "Au", "Au", "Au", "Au", "Au", "Au", "Au", "Au", "Au", "Au", "Au", "Au", "Au", "Au", "Au", "Au", "Au", "Au", "Au", "Au", "Au", "Au", "Au", "Au", "Au", "Au", "Au", "Au", "Au", "Au", "Au", "Au", "Au", "Au", "Au", "Au", "Au", "Au", "Au", "Au", "Au"], "cell": [[8.748961, -2.91632, 0.0], [2.91632, 8.748961, 0.0], [1.749792, -0.583264, 21.268301]], "positions": [[10.526207, 2.264002, 17.208182], [4.684093, 2.327112, 16.847706], [4.674184, 5.304876, 17.207951], [7.659124, 2.337966, 17.210229], [10.451172, -0.59909, 17.207412], [11.932421, 3.810074, 19.191038], [6.125629, 3.748337, 19.205041], [9.05925, 0.8701, 19.289341], [3.245659, 0.915497, 19.188831], [3.271506, 3.769402, 19.191925], [0.018774, 0.001207, 0.010574], [10.532606, -0.584734, 21.27878], [10.524332, 2.340078, 21.271041], [2.928289, 2.911713, 0.018408], [2.920015, 5.836526, 0.010669], [1.5202, 1.441717, 2.098411], [10.181115, 1.48239, 2.097524], [10.206961, 4.336295, 2.100617], [4.393371, 4.381691, 2.000107], [7.326992, 1.503454, 2.084407], [2.926414, 2.98779, 4.081267], [3.001449, 5.850881, 4.082037], [5.793497, 2.913825, 4.07922], [8.778437, -0.053084, 4.081498], [8.768527, 2.92468, 4.441743], [2.686326, 1.989192, 14.716188], [10.850295, 3.246172, 14.715649], [4.344153, 4.324686, 14.715418], [6.682198, 2.663608, 14.71337], [9.05571, 0.869907, 15.075893], [4.681378, 2.329391, 12.634258], [4.146825, 6.405272, 12.732562], [9.359488, -1.122446, 12.734768], [8.755216, 2.871808, 12.718558], [11.051153, 1.176186, 12.731675], [9.642631, -3.206745, 10.644724], [9.061322, 0.867369, 10.63689], [2.629792, 2.049537, 10.64482], [10.822828, 3.202255, 10.644629], [4.391299, 4.384423, 10.652558], [8.771243, 2.922401, 8.655191], [2.401467, 4.075605, 8.557774], [4.697404, 2.379983, 8.570891], [4.093133, 6.374237, 8.554681], [9.305796, -1.153481, 8.556887], [10.766295, 3.262599, 6.573261], [4.396911, 4.381885, 6.213555], [6.770423, 2.588183, 6.576078], [9.108468, 0.927105, 6.574031], [2.602325, 2.005619, 6.5738], [4.693566, -0.652319, 17.208182], [10.516734, 5.243432, 16.847706], [7.590505, -0.527765, 17.207951], [1.826484, -0.578354, 17.210229], [7.534852, 5.233551, 17.207412], [6.09978, 0.893754, 19.191038], [9.041949, -2.084303, 19.205041], [6.142929, 6.702741, 19.289341], [9.0783, 3.831817, 19.188831], [9.104147, 6.685722, 19.191925], [5.851414, 2.917528, 0.010574], [7.616285, 5.247906, 21.27878], [4.691691, -0.576242, 21.271041], [8.760929, 5.828033, 0.018408], [5.836336, 0.003885, 0.010669], [7.352841, 4.358038, 2.098411], [4.348474, -1.433931, 2.097524], [4.374321, 1.419974, 2.100617], [7.309692, -1.450949, 2.000107], [4.410671, 7.336095, 2.084407], [8.759055, 5.90411, 4.081267], [5.917769, 0.018241, 4.082037], [11.626137, 5.830146, 4.07922], [5.862116, 5.779556, 4.081498], [2.935887, 0.008359, 4.441743], [8.518966, 4.905513, 14.716188], [5.017655, 0.329852, 14.715649], [7.260473, -1.507954, 14.715418], [9.598518, -3.169032, 14.71337], [6.139389, 6.702547, 15.075893], [10.514018, 5.245711, 12.634258], [7.063145, 0.572632, 12.732562], [6.443167, 4.710195, 12.734768], [2.922576, -0.044512, 12.718558], [5.218513, -1.740134, 12.731675], [6.72631, 2.625896, 10.644724], [6.145001, 6.700009, 10.63689], [8.462433, 4.965857, 10.64482], [4.990188, 0.285934, 10.644629], [7.307619, -1.448218, 10.652558], [2.938603, 0.00608, 8.655191], [5.317788, -1.757035, 8.557774], [10.530045, 5.296304, 8.570891], [7.009453, 0.541597, 8.554681], [6.389475, 4.67916, 8.556887], [4.933654, 0.346279, 6.573261], [7.313232, -1.450756, 6.213555], [3.854103, 8.420824, 6.576078], [6.192147, 6.759746, 6.574031], [8.434966, 4.92194, 6.5738]]}}, {"cell": "Σ5(100) twist boundary with one Y", "site": "in place of one Au, with the grains slid, 12 neighbours at 3.03–3.08 Å and the next at 4.01", "energy_from_the_grain_eV": -0.602, "k_mesh": [4, 4, 2], "energy_eV": -1307046.3599891933, "stress_GPa": [[1.2082, -0.0206, -0.0456], [-0.0206, 1.1601, 0.0391], [-0.0456, 0.0391, -0.3829]], "total_site_moment_bohr_magnetons": 0.0, "start_made_by": "relaxation in the learned potential PET-OMat", "start_angstrom": {"symbols": ["Au", "Au", "Au", "Au", "Au", "Au", "Au", "Au", "Au", "Au", "Au", "Au", "Au", "Au", "Au", "Au", "Au", "Au", "Au", "Au", "Au", "Au", "Au", "Au", "Au", "Au", "Au", "Au", "Au", "Au", "Au", "Au", "Au", "Au", "Au", "Au", "Au", "Au", "Au", "Au", "Au", "Au", "Au", "Au", "Au", "Au", "Au", "Au", "Au", "Au", "Au", "Au", "Au", "Au", "Au", "Au", "Au", "Au", "Au", "Au", "Au", "Au", "Au", "Au", "Au", "Au", "Au", "Au", "Au", "Au", "Au", "Au", "Au", "Au", "Au", "Y", "Au", "Au", "Au", "Au", "Au", "Au", "Au", "Au", "Au", "Au", "Au", "Au", "Au", "Au", "Au", "Au", "Au", "Au", "Au", "Au", "Au", "Au", "Au", "Au"], "cell": [[8.748961, -2.91632, 0.0], [2.91632, 8.748961, 0.0], [1.749792, -0.583264, 21.268301]], "positions": [[10.16918, 2.888898, 17.210176], [4.368792, 2.856221, 17.233772], [4.393447, 5.81783, 16.899288], [7.255223, 2.959267, 17.212829], [10.286824, -0.025421, 17.250072], [11.732157, 4.35303, 19.207304], [5.80213, 4.404863, 19.212788], [8.748867, 1.407165, 19.210716], [2.92783, 1.444332, 19.331924], [2.95387, 4.405615, 19.243233], [-0.294583, 0.59339, 0.055176], [10.238155, 0.012967, 21.321086], [10.234167, 2.927948, 21.277757], [2.65558, 3.497951, 0.031818], [2.6324, 6.416485, 0.044084], [1.200247, 2.095502, 2.113376], [9.993654, 2.039638, 2.118272], [9.882453, 4.995356, 2.108219], [4.085619, 4.914103, 2.10661], [7.022388, 2.050544, 1.998381], [2.642838, 3.498133, 4.425811], [2.624366, 6.507253, 4.093274], [5.666514, 3.527464, 4.082617], [8.396206, 0.602026, 4.080585], [8.493925, 3.441793, 4.10373], [2.922399, 1.467461, 15.087035], [11.241672, 2.563498, 14.723084], [4.832242, 3.783817, 14.741899], [6.978025, 1.888502, 14.715451], [9.375559, 0.430253, 14.752976], [4.926473, 1.727934, 12.732654], [4.39998, 5.843303, 12.624592], [9.688567, -1.723157, 12.730897], [9.111181, 2.380632, 12.686187], [11.429625, 0.535858, 12.730983], [9.949944, -3.763151, 10.632477], [9.367633, 0.280459, 10.622895], [2.936614, 1.464671, 10.624941], [11.120767, 2.628495, 10.628533], [4.685185, 3.786419, 10.612467], [9.021367, 2.351498, 8.565252], [2.635902, 3.506291, 8.635108], [5.024223, 1.739149, 8.542489], [4.415305, 5.90819, 8.544175], [9.631165, -1.810048, 8.532408], [11.048429, 2.574371, 6.576067], [4.623994, 3.867086, 6.547998], [7.008896, 2.062223, 6.233579], [9.390573, 0.230945, 6.563392], [3.002486, 1.537513, 6.563691], [4.325354, 0.023558, 17.244382], [10.253968, 5.780923, 17.200634], [7.306735, -0.009507, 16.89896], [1.470246, 0.042438, 17.249825], [7.365723, 5.862735, 17.214732], [5.8843, 1.434024, 19.242818], [8.73611, -1.425831, 19.25891], [5.827848, 7.257458, 19.253378], [8.762127, 4.364633, 19.254513], [8.785938, 7.340242, 19.20198], [5.556403, 3.509137, 0.004634], [7.31757, 5.828176, 21.277348], [4.402418, -0.00709, 21.318804], [8.468229, 6.417376, -0.003443], [5.551498, 0.586083, 0.045678], [7.03127, 5.009312, 2.085741], [4.153536, -0.888468, 2.10618], [4.058104, 2.079719, 2.115023], [6.984688, -0.917948, 2.122458], [4.105162, 7.861009, 2.010992], [8.475631, 6.408369, 4.427846], [5.533749, 0.677494, 4.086192], [11.49166, 6.445148, 4.089851], [5.48962, 6.419552, 4.084282], [2.656222, 0.510891, 4.102221], [8.759134, 4.383901, 14.987138], [5.252067, -0.433305, 14.739406], [7.672592, -1.892115, 14.726764], [9.818814, -3.783181, 14.728022], [6.29846, 6.183292, 14.735821], [10.772687, 4.709155, 12.690058], [7.316321, 0.0047, 12.625674], [6.75521, 4.040009, 12.692996], [3.212702, -0.51289, 12.728313], [5.527731, -2.366593, 12.693772], [7.015355, 2.033807, 10.638028], [6.422849, 6.133038, 10.629219], [8.763336, 4.377455, 10.624274], [5.256429, -0.271926, 10.623982], [7.612771, -2.019471, 10.617042], [3.190555, -0.553364, 8.539581], [5.547986, -2.319271, 8.653236], [10.848655, 4.653216, 8.573011], [7.334114, 0.067609, 8.542811], [6.709617, 4.026252, 8.556433], [5.226295, -0.349918, 6.564223], [7.53572, -1.986288, 6.559766], [4.091234, 7.891388, 6.233802], [6.480654, 6.061538, 6.572373], [8.824482, 4.440637, 6.58449]]}, "relaxed_by_dft_angstrom": {"symbols": ["Au", "Au", "Au", "Au", "Au", "Au", "Au", "Au", "Au", "Au", "Au", "Au", "Au", "Au", "Au", "Au", "Au", "Au", "Au", "Au", "Au", "Au", "Au", "Au", "Au", "Au", "Au", "Au", "Au", "Au", "Au", "Au", "Au", "Au", "Au", "Au", "Au", "Au", "Au", "Au", "Au", "Au", "Au", "Au", "Au", "Au", "Au", "Au", "Au", "Au", "Au", "Au", "Au", "Au", "Au", "Au", "Au", "Au", "Au", "Au", "Au", "Au", "Au", "Au", "Au", "Au", "Au", "Au", "Au", "Au", "Au", "Au", "Au", "Au", "Au", "Y", "Au", "Au", "Au", "Au", "Au", "Au", "Au", "Au", "Au", "Au", "Au", "Au", "Au", "Au", "Au", "Au", "Au", "Au", "Au", "Au", "Au", "Au", "Au", "Au"], "cell": [[8.748961, -2.91632, 0.0], [2.91632, 8.748961, 0.0], [1.749792, -0.583264, 21.268301]], "positions": [[10.200885, 2.897847, 17.230686], [4.386377, 2.858037, 17.239912], [4.392921, 5.832157, 16.884062], [7.290644, 2.937202, 17.228602], [10.273979, -0.003462, 17.240874], [11.731132, 4.353293, 19.212926], [5.803125, 4.397888, 19.208241], [8.745738, 1.417944, 19.22437], [2.932537, 1.456204, 19.320047], [2.961577, 4.391338, 19.246126], [-0.301397, 0.600163, 0.049229], [10.232555, 0.014636, 21.320922], [10.23384, 2.923123, 21.279754], [2.661037, 3.501221, 0.036442], [2.634398, 6.413052, 0.042353], [1.20772, 2.090766, 2.104943], [9.983676, 2.03174, 2.11611], [9.881987, 4.981671, 2.110482], [4.089672, 4.922591, 2.111228], [7.012111, 2.06516, 2.008076], [2.645782, 3.519866, 4.441159], [2.63722, 6.495802, 4.093636], [5.631046, 3.523598, 4.089919], [8.411521, 0.588983, 4.075213], [8.487787, 3.448628, 4.087648], [2.937732, 1.458039, 15.094433], [11.229914, 2.569485, 14.732275], [4.806872, 3.770391, 14.733072], [6.974066, 1.915563, 14.72451], [9.379826, 0.402168, 14.723377], [4.932295, 1.730626, 12.729922], [4.391608, 5.83343, 12.622664], [9.694913, -1.717578, 12.727206], [9.087798, 2.368916, 12.701987], [11.422292, 0.545862, 12.714359], [9.948499, -3.764651, 10.630646], [9.360708, 0.282806, 10.620587], [2.942287, 1.456081, 10.621962], [11.100888, 2.629971, 10.625323], [4.686468, 3.779522, 10.617883], [9.011894, 2.344603, 8.559163], [2.635342, 3.502115, 8.634614], [5.029131, 1.754186, 8.528519], [4.404284, 5.887446, 8.555644], [9.640549, -1.80231, 8.524877], [11.047621, 2.590833, 6.575462], [4.635644, 3.858356, 6.56887], [7.023638, 2.04839, 6.214978], [9.386317, 0.253594, 6.565461], [2.987111, 1.519386, 6.560398], [4.332049, -0.002223, 17.233891], [10.241964, 5.810854, 17.235421], [7.306835, 0.00258, 16.880369], [1.47774, 0.050377, 17.236373], [7.325768, 5.850154, 17.230094], [5.869373, 1.425587, 19.245454], [8.746504, -1.424684, 19.245508], [5.821131, 7.276217, 19.260814], [8.764727, 4.375654, 19.264017], [8.785016, 7.336155, 19.211365], [5.547938, 3.513039, 0.009386], [7.30965, 5.83023, 21.283318], [4.398715, -0.009899, 21.316043], [8.475674, 6.418641, 0.004518], [5.554522, 0.580699, 0.042196], [7.037015, 5.004847, 2.088161], [4.145933, -0.896026, 2.104412], [4.060801, 2.067208, 2.114245], [6.991098, -0.912296, 2.118889], [4.094219, 7.878198, 2.016512], [8.482862, 6.427238, 4.442866], [5.550621, 0.662267, 4.085236], [11.460058, 6.440689, 4.090324], [5.505461, 6.413965, 4.080786], [2.655082, 0.523476, 4.080923], [8.773017, 4.3783, 15.006521], [5.255513, -0.405, 14.728882], [7.656856, -1.917204, 14.730734], [9.81601, -3.770948, 14.726719], [6.309458, 6.17964, 14.724175], [10.778039, 4.698626, 12.69394], [7.310713, -0.002723, 12.623134], [6.760947, 4.063463, 12.696073], [3.205207, -0.533923, 12.731993], [5.536741, -2.362972, 12.686818], [7.009817, 2.041863, 10.635851], [6.422985, 6.137101, 10.627162], [8.772875, 4.369103, 10.623179], [5.245675, -0.267526, 10.622962], [7.624089, -2.029644, 10.620539], [3.193103, -0.562876, 8.535277], [5.558308, -2.322708, 8.65455], [10.858474, 4.661924, 8.558058], [7.320389, 0.046193, 8.557062], [6.714706, 4.046155, 8.558205], [5.22956, -0.331005, 6.56348], [7.550724, -1.99465, 6.575004], [4.114255, 7.8779, 6.212457], [6.484716, 6.080581, 6.570493], [8.811837, 4.42238, 6.582754]]}}, {"cell": "Σ5(100) twist boundary with one Y", "site": "in place of one Au, 0.1 Å from site 3, 12 neighbours at 2.92–3.07 Å and the next at 3.93", "energy_from_the_grain_eV": -0.279, "k_mesh": [4, 4, 2], "energy_eV": -1307046.0362114438, "stress_GPa": [[1.1533, 0.0561, -0.0336], [0.0561, 1.0816, -0.1552], [-0.0336, -0.1552, -0.4096]], "total_site_moment_bohr_magnetons": 0.0, "start_made_by": "relaxation in the learned potential PET-OMat", "start_angstrom": {"symbols": ["Au", "Au", "Au", "Au", "Au", "Au", "Au", "Au", "Au", "Au", "Au", "Au", "Au", "Au", "Au", "Au", "Au", "Au", "Au", "Au", "Au", "Au", "Au", "Au", "Au", "Au", "Au", "Au", "Au", "Au", "Au", "Au", "Au", "Au", "Au", "Au", "Au", "Au", "Au", "Au", "Au", "Au", "Au", "Au", "Au", "Au", "Au", "Au", "Au", "Au", "Au", "Au", "Au", "Au", "Au", "Au", "Au", "Au", "Au", "Au", "Au", "Au", "Au", "Au", "Au", "Au", "Au", "Au", "Au", "Y", "Au", "Au", "Au", "Au", "Au", "Au", "Au", "Au", "Au", "Au", "Au", "Au", "Au", "Au", "Au", "Au", "Au", "Au", "Au", "Au", "Au", "Au", "Au", "Au", "Au", "Au", "Au", "Au", "Au", "Au"], "cell": [[8.748961, -2.91632, 0.0], [2.91632, 8.748961, 0.0], [1.749792, -0.583264, 21.268301]], "positions": [[10.5794, 2.200481, 17.162851], [4.69226, 2.315843, 16.841916], [4.71491, 5.254664, 17.227125], [7.695685, 2.307212, 17.18021], [10.443237, -0.66639, 17.179565], [11.958152, 3.738249, 19.187335], [6.156263, 3.687183, 19.203037], [9.07621, 0.834112, 19.267861], [3.261658, 0.863182, 19.16265], [3.27501, 3.701496, 19.160189], [0.048255, -0.052498, -0.012746], [10.546468, -0.62375, 21.249997], [10.508714, 2.287024, 21.269792], [2.936597, 2.841468, -0.010437], [2.925167, 5.757015, 0.011375], [1.510352, 1.425257, 2.074983], [10.146819, 1.453156, 2.0967], [10.188578, 4.285402, 2.098285], [4.365817, 4.248602, 2.025291], [7.304006, 1.407033, 2.097876], [2.895634, 2.886805, 4.072578], [2.933388, 5.704951, 4.123797], [5.728696, 2.742015, 4.11461], [8.769757, -0.095396, 4.130734], [8.705838, 2.907649, 4.447136], [2.706156, 2.052058, 14.69708], [10.841165, 3.307979, 14.717412], [4.33061, 4.383461, 14.710367], [6.675156, 2.729173, 14.72152], [9.06166, 0.886086, 15.057719], [4.688324, 2.389889, 12.638735], [4.145439, 6.482131, 12.747627], [9.363796, -1.059378, 12.738167], [8.749639, 2.936553, 12.721388], [11.049612, 1.250664, 12.730794], [9.643336, -3.119704, 10.657467], [9.059441, 0.948119, 10.651683], [2.630829, 2.134423, 10.651041], [10.81869, 3.287166, 10.655228], [4.380898, 4.465908, 10.669163], [8.76696, 3.004858, 8.668882], [2.389542, 4.191783, 8.567647], [4.691802, 2.466274, 8.594218], [4.080298, 6.470229, 8.571295], [9.295602, -1.047355, 8.592625], [10.745195, 3.402865, 6.578015], [4.359321, 4.405765, 6.257853], [6.765838, 2.715652, 6.608823], [9.098934, 1.019984, 6.575637], [2.590305, 2.104694, 6.630935], [4.711527, -0.69748, 17.190242], [10.524869, 5.239564, 16.837482], [7.598682, -0.544738, 17.194233], [1.836474, -0.643533, 17.212542], [7.552703, 5.185709, 17.208157], [6.121683, 0.856957, 19.149777], [9.049619, -2.130909, 19.165841], [6.172684, 6.645403, 19.296357], [9.127848, 3.761687, 19.140746], [9.126653, 6.629492, 19.171139], [5.834695, 2.810796, 0.015189], [7.645656, 5.131353, 21.251723], [4.733898, -0.646382, 21.240327], [8.803054, 5.746357, -0.020941], [5.876794, -0.079677, -0.012182], [7.282208, 4.242525, 2.110036], [4.450209, -1.603321, 2.047257], [4.345581, 1.235003, 2.11588], [7.389692, -1.521321, 2.008124], [4.458662, 7.231712, 2.150281], [8.778736, 5.795566, 4.075407], [5.896365, -0.12732, 4.09557], [11.598759, 5.746732, 4.141259], [5.905164, 5.640593, 4.172012], [2.899719, 0.00252, 4.479989], [8.518374, 4.966876, 14.702919], [5.021749, 0.370823, 14.725611], [7.261754, -1.468267, 14.696044], [9.61498, -3.100489, 14.731195], [6.142602, 6.717563, 15.074306], [10.518871, 5.305518, 12.636147], [7.065422, 0.643598, 12.744921], [6.436856, 4.776688, 12.740583], [2.925728, 0.019887, 12.722207], [5.215953, -1.671043, 12.728908], [6.724229, 2.714702, 10.656437], [6.136855, 6.78025, 10.65228], [8.455559, 5.050561, 10.650629], [4.991852, 0.370445, 10.654863], [7.298465, -1.365591, 10.6693], [2.945736, 0.086786, 8.670803], [5.298905, -1.640162, 8.567829], [10.511725, 5.392234, 8.604429], [7.007389, 0.644636, 8.571243], [6.370712, 4.783449, 8.586531], [4.945394, 0.470479, 6.562041], [7.283363, -1.381641, 6.281939], [3.843547, 8.547393, 6.634532], [6.163021, 6.850406, 6.580873], [8.403943, 5.029352, 6.621298]]}, "relaxed_by_dft_angstrom": {"symbols": ["Au", "Au", "Au", "Au", "Au", "Au", "Au", "Au", "Au", "Au", "Au", "Au", "Au", "Au", "Au", "Au", "Au", "Au", "Au", "Au", "Au", "Au", "Au", "Au", "Au", "Au", "Au", "Au", "Au", "Au", "Au", "Au", "Au", "Au", "Au", "Au", "Au", "Au", "Au", "Au", "Au", "Au", "Au", "Au", "Au", "Au", "Au", "Au", "Au", "Au", "Au", "Au", "Au", "Au", "Au", "Au", "Au", "Au", "Au", "Au", "Au", "Au", "Au", "Au", "Au", "Au", "Au", "Au", "Au", "Y", "Au", "Au", "Au", "Au", "Au", "Au", "Au", "Au", "Au", "Au", "Au", "Au", "Au", "Au", "Au", "Au", "Au", "Au", "Au", "Au", "Au", "Au", "Au", "Au", "Au", "Au", "Au", "Au", "Au", "Au"], "cell": [[8.748961, -2.91632, 0.0], [2.91632, 8.748961, 0.0], [1.749792, -0.583264, 21.268301]], "positions": [[10.57971, 2.202499, 17.161548], [4.692027, 2.316623, 16.840993], [4.712159, 5.262336, 17.221835], [7.695608, 2.309998, 17.180653], [10.439509, -0.665563, 17.174234], [11.958729, 3.737949, 19.189202], [6.149976, 3.684605, 19.197675], [9.072998, 0.831005, 19.264339], [3.262087, 0.865077, 19.163125], [3.274412, 3.701206, 19.154573], [0.049659, -0.045817, -0.010763], [10.543678, -0.620698, 21.245129], [10.508172, 2.287295, 21.265445], [2.938593, 2.844372, -0.011514], [2.922171, 5.764093, 0.016018], [1.513541, 1.434756, 2.076298], [10.147474, 1.460337, 2.091492], [10.189707, 4.292361, 2.099834], [4.367195, 4.251255, 2.018723], [7.308034, 1.406686, 2.095117], [2.904997, 2.889057, 4.073318], [2.928929, 5.701446, 4.117525], [5.734395, 2.745057, 4.10729], [8.779794, -0.093964, 4.131117], [8.705395, 2.903619, 4.449673], [2.708394, 2.052594, 14.694592], [10.842654, 3.308652, 14.713471], [4.335438, 4.382654, 14.709689], [6.676974, 2.726651, 14.719871], [9.059513, 0.890065, 15.059765], [4.688408, 2.394674, 12.635467], [4.144681, 6.481915, 12.748437], [9.363029, -1.057296, 12.734568], [8.749482, 2.940551, 12.718269], [11.046323, 1.250128, 12.732914], [9.646026, -3.120962, 10.654211], [9.057569, 0.947738, 10.649052], [2.629126, 2.133433, 10.650314], [10.818244, 3.287526, 10.65655], [4.37833, 4.466509, 10.670444], [8.769021, 3.003774, 8.669444], [2.390108, 4.18646, 8.57081], [4.691695, 2.466829, 8.591736], [4.082902, 6.467591, 8.575049], [9.292982, -1.054406, 8.591587], [10.755817, 3.39702, 6.578767], [4.363518, 4.411894, 6.254235], [6.7652, 2.701347, 6.605087], [9.102496, 1.018965, 6.581801], [2.586833, 2.101937, 6.627859], [4.710928, -0.696751, 17.194384], [10.529552, 5.239943, 16.839669], [7.592849, -0.54276, 17.193152], [1.839688, -0.639879, 17.211649], [7.55057, 5.187692, 17.205716], [6.121239, 0.854054, 19.154708], [9.045169, -2.131464, 19.1611], [6.170843, 6.642535, 19.302311], [9.125472, 3.762648, 19.140895], [9.121462, 6.62645, 19.177449], [5.838074, 2.814243, 0.013056], [7.636936, 5.131664, 21.262185], [4.728971, -0.648394, 21.253048], [8.801167, 5.747551, -0.020439], [5.873636, -0.079497, -0.009183], [7.288272, 4.243495, 2.108713], [4.445423, -1.599996, 2.049447], [4.349916, 1.232399, 2.118934], [7.393239, -1.51975, 2.003813], [4.450474, 7.246894, 2.16153], [8.765452, 5.808511, 4.081794], [5.912927, -0.123092, 4.09839], [11.579485, 5.757598, 4.150745], [5.901591, 5.635755, 4.162799], [2.897756, -0.014123, 4.475445], [8.524142, 4.963127, 14.704131], [5.019554, 0.370201, 14.725409], [7.262435, -1.465639, 14.694946], [9.615337, -3.097078, 14.730833], [6.145016, 6.721544, 15.076036], [10.521855, 5.311175, 12.633928], [7.06287, 0.644494, 12.743937], [6.435813, 4.778891, 12.74159], [2.92609, 0.023225, 12.721251], [5.212894, -1.673567, 12.732783], [6.723783, 2.712823, 10.654906], [6.135108, 6.781129, 10.652818], [8.454107, 5.048598, 10.653471], [4.990424, 0.367487, 10.657106], [7.295418, -1.365875, 10.670847], [2.951096, 0.086826, 8.667489], [5.298559, -1.652475, 8.569717], [10.514988, 5.391932, 8.602629], [7.003336, 0.640408, 8.573567], [6.370223, 4.775547, 8.586828], [4.937456, 0.46334, 6.56174], [7.288977, -1.376796, 6.291928], [3.855177, 8.534987, 6.630476], [6.170574, 6.838425, 6.579649], [8.410303, 5.011497, 6.622154]]}}, {"cell": "Σ5(100) twist boundary with one Y", "site": "in place of one Au, 0.1 Å from site 4, with like sites only 2.85 Å apart, 12 neighbours at 2.92–3.06 Å and the next at 3.92", "energy_from_the_grain_eV": -0.248, "k_mesh": [4, 4, 2], "energy_eV": -1307046.004249396, "stress_GPa": [[1.1762, -0.0196, 0.0564], [-0.0196, 1.062, -0.0925], [0.0564, -0.0925, -0.4119]], "total_site_moment_bohr_magnetons": 0.0, "start_made_by": "relaxation in the learned potential PET-OMat", "start_angstrom": {"symbols": ["Au", "Au", "Au", "Au", "Au", "Au", "Au", "Au", "Au", "Au", "Au", "Au", "Au", "Au", "Au", "Au", "Au", "Au", "Au", "Au", "Au", "Au", "Au", "Au", "Au", "Au", "Au", "Au", "Au", "Au", "Au", "Au", "Au", "Au", "Au", "Au", "Au", "Au", "Au", "Au", "Au", "Au", "Au", "Au", "Au", "Au", "Au", "Au", "Au", "Au", "Au", "Au", "Au", "Au", "Au", "Au", "Au", "Au", "Au", "Au", "Au", "Au", "Au", "Au", "Au", "Au", "Au", "Au", "Au", "Au", "Au", "Au", "Au", "Au", "Au", "Au", "Au", "Au", "Au", "Au", "Au", "Au", "Au", "Au", "Y", "Au", "Au", "Au", "Au", "Au", "Au", "Au", "Au", "Au", "Au", "Au", "Au", "Au", "Au", "Au"], "cell": [[8.748961, -2.91632, 0.0], [2.91632, 8.748961, 0.0], [1.749792, -0.583264, 21.268301]], "positions": [[10.410169, 2.352607, 17.240621], [4.637438, 2.40629, 16.920483], [4.551476, 5.379072, 17.192131], [7.574998, 2.426933, 17.262385], [10.367218, -0.533819, 17.202111], [11.855906, 3.870636, 19.217413], [6.032205, 3.842956, 19.215385], [8.986256, 0.926219, 19.301616], [3.153409, 0.995125, 19.224737], [3.179377, 3.839296, 19.202699], [-0.052401, 0.053783, 0.012499], [10.453234, -0.530348, 21.294352], [10.452436, 2.398008, 21.280369], [2.855356, 2.978819, 0.028925], [2.845637, 5.89394, 0.027929], [1.463694, 1.484711, 2.093595], [10.122714, 1.528439, 2.099376], [10.141559, 4.38734, 2.113049], [4.337933, 4.415154, 2.005114], [7.261239, 1.555346, 2.07746], [2.853765, 3.030127, 4.092959], [2.965891, 5.891663, 4.060527], [5.749026, 2.955495, 4.084844], [8.705524, -0.026195, 4.049619], [8.749093, 2.936229, 4.421622], [2.737219, 1.98204, 14.767835], [11.046413, 3.200719, 14.756829], [4.495095, 4.262382, 14.72147], [6.777695, 2.601796, 14.702115], [9.113848, 0.92153, 15.07773], [4.708378, 2.222587, 12.640396], [4.324773, 6.325231, 12.743903], [9.415891, -1.103432, 12.73652], [8.913055, 2.862182, 12.730939], [11.164797, 1.142192, 12.742151], [9.701407, -3.26666, 10.626016], [9.133583, 0.839792, 10.634658], [2.671615, 2.007416, 10.624057], [10.918812, 3.150172, 10.640449], [4.453783, 4.309112, 10.633938], [8.823747, 2.836349, 8.615158], [2.445371, 4.018471, 8.549908], [4.745691, 2.33992, 8.529785], [4.132234, 6.308574, 8.51376], [9.368756, -1.206602, 8.523104], [10.783679, 3.216536, 6.565501], [4.401228, 4.373873, 6.201961], [6.807105, 2.503688, 6.53142], [9.18593, 0.862591, 6.53538], [2.675845, 1.950755, 6.553522], [4.58195, -0.563683, 17.268695], [10.511489, 5.297307, 16.895519], [7.473967, -0.41967, 17.213842], [1.73945, -0.506223, 17.27259], [7.46749, 5.310045, 17.203805], [6.021264, 0.971516, 19.227813], [8.94509, -1.997119, 19.217096], [6.067275, 6.747017, 19.302932], [8.992869, 3.915297, 19.217284], [9.025102, 6.757144, 19.206295], [5.781399, 2.978666, 0.011493], [7.546345, 5.308165, 21.297116], [4.623844, -0.51999, 21.280774], [8.691025, 5.889469, 0.029901], [5.762737, 0.064855, 0.030601], [7.297708, 4.407368, 2.102115], [4.298196, -1.384921, 2.11043], [4.307446, 1.473424, 2.114302], [7.246229, -1.423638, 2.00692], [4.354412, 7.386368, 2.078197], [8.699351, 5.947405, 4.110481], [5.874374, 0.066216, 4.077226], [11.586813, 5.862894, 4.085392], [5.806527, 5.817339, 4.068906], [2.926105, 0.008108, 4.435524], [8.618122, 4.801357, 14.803089], [5.123682, 0.323428, 14.794625], [7.432736, -1.529639, 14.757248], [9.705117, -3.195056, 14.703336], [6.164445, 6.741075, 15.112949], [10.639628, 5.193845, 12.661772], [7.128144, 0.565505, 12.727618], [6.538177, 4.532421, 12.671243], [2.952949, -0.035242, 12.699816], [5.281416, -1.819903, 12.809289], [6.786184, 2.531083, 10.599319], [6.19972, 6.631483, 10.604402], [8.552484, 4.879362, 10.619492], [5.040258, 0.222511, 10.613161], [7.387403, -1.498238, 10.654443], [2.964378, -0.041982, 8.639959], [5.370216, -1.829527, 8.570727], [10.593049, 5.242544, 8.56265], [7.076421, 0.476246, 8.52952], [6.442976, 4.599411, 8.540973], [4.964364, 0.260783, 6.600005], [7.329605, -1.469767, 6.220302], [3.887261, 8.364961, 6.541036], [6.237154, 6.695068, 6.580079], [8.476843, 4.867643, 6.575731]]}, "relaxed_by_dft_angstrom": {"symbols": ["Au", "Au", "Au", "Au", "Au", "Au", "Au", "Au", "Au", "Au", "Au", "Au", "Au", "Au", "Au", "Au", "Au", "Au", "Au", "Au", "Au", "Au", "Au", "Au", "Au", "Au", "Au", "Au", "Au", "Au", "Au", "Au", "Au", "Au", "Au", "Au", "Au", "Au", "Au", "Au", "Au", "Au", "Au", "Au", "Au", "Au", "Au", "Au", "Au", "Au", "Au", "Au", "Au", "Au", "Au", "Au", "Au", "Au", "Au", "Au", "Au", "Au", "Au", "Au", "Au", "Au", "Au", "Au", "Au", "Au", "Au", "Au", "Au", "Au", "Au", "Au", "Au", "Au", "Au", "Au", "Au", "Au", "Au", "Au", "Y", "Au", "Au", "Au", "Au", "Au", "Au", "Au", "Au", "Au", "Au", "Au", "Au", "Au", "Au", "Au"], "cell": [[8.748961, -2.91632, 0.0], [2.91632, 8.748961, 0.0], [1.749792, -0.583264, 21.268301]], "positions": [[10.424845, 2.344246, 17.236203], [4.634898, 2.403276, 16.927077], [4.562151, 5.381591, 17.193707], [7.590492, 2.420515, 17.257431], [10.37077, -0.534413, 17.21013], [11.856083, 3.871592, 19.215674], [6.037288, 3.834527, 19.212045], [8.985385, 0.92671, 19.304265], [3.161101, 0.99062, 19.225119], [3.182196, 3.838191, 19.209061], [-0.055974, 0.056782, 0.013521], [10.454135, -0.530134, 21.293886], [10.452268, 2.400167, 21.282236], [2.856498, 2.977975, 0.032728], [2.843873, 5.893838, 0.027321], [1.460686, 1.485132, 2.093026], [10.116945, 1.531375, 2.099021], [10.138296, 4.391521, 2.114062], [4.336517, 4.42048, 2.00548], [7.258722, 1.5576, 2.075966], [2.850107, 3.030201, 4.091517], [2.963338, 5.891189, 4.057275], [5.747832, 2.955113, 4.08437], [8.705507, -0.027847, 4.050878], [8.744968, 2.934364, 4.423146], [2.736895, 1.970789, 14.770098], [11.043255, 3.203072, 14.74966], [4.482428, 4.255635, 14.724351], [6.769858, 2.613061, 14.707073], [9.121846, 0.915494, 15.074537], [4.701314, 2.225756, 12.635787], [4.32587, 6.318804, 12.742614], [9.409871, -1.099964, 12.736624], [8.904792, 2.855928, 12.737029], [11.158708, 1.139562, 12.742522], [9.701273, -3.267057, 10.622689], [9.12758, 0.843256, 10.635185], [2.664373, 2.008591, 10.623681], [10.915892, 3.152814, 10.641621], [4.449853, 4.309113, 10.63366], [8.822388, 2.842172, 8.6173], [2.44124, 4.021333, 8.548963], [4.743253, 2.347833, 8.529498], [4.132678, 6.299174, 8.507924], [9.371698, -1.206009, 8.522084], [10.779336, 3.219834, 6.560748], [4.403265, 4.372828, 6.19602], [6.807053, 2.514396, 6.538772], [9.18374, 0.86126, 6.53803], [2.677836, 1.949594, 6.555262], [4.588971, -0.572604, 17.263825], [10.508491, 5.295695, 16.895314], [7.478727, -0.425292, 17.212307], [1.748039, -0.502687, 17.266937], [7.472326, 5.303897, 17.206528], [6.022952, 0.96948, 19.224664], [8.948193, -2.001483, 19.217565], [6.06277, 6.748352, 19.300481], [8.999364, 3.909056, 19.218945], [9.026611, 6.753546, 19.205733], [5.779145, 2.979424, 0.015581], [7.5426, 5.307437, 21.290929], [4.622649, -0.521334, 21.277638], [8.688157, 5.892055, 0.032971], [5.760865, 0.06518, 0.028947], [7.294261, 4.411606, 2.103596], [4.290413, -1.382694, 2.108505], [4.305402, 1.473917, 2.114259], [7.24357, -1.417246, 2.00841], [4.349206, 7.387181, 2.073244], [8.696718, 5.951153, 4.107293], [5.874684, 0.068135, 4.076843], [11.589187, 5.860781, 4.086169], [5.802674, 5.820063, 4.071235], [2.924177, 0.012605, 4.435991], [8.622968, 4.800488, 14.799799], [5.125819, 0.330507, 14.79333], [7.43592, -1.533919, 14.755099], [9.703609, -3.198493, 14.704736], [6.184082, 6.731303, 15.108452], [10.644251, 5.194418, 12.657589], [7.118262, 0.563562, 12.727378], [6.537189, 4.536854, 12.673693], [2.948308, -0.040919, 12.700219], [5.281917, -1.818936, 12.806825], [6.782256, 2.532098, 10.602166], [6.203281, 6.6308, 10.610033], [8.55485, 4.881401, 10.631288], [5.034459, 0.224582, 10.614253], [7.384244, -1.495947, 10.654384], [2.967813, -0.04612, 8.641661], [5.376112, -1.826713, 8.570161], [10.59474, 5.239844, 8.564035], [7.076923, 0.479428, 8.532475], [6.448075, 4.606721, 8.546124], [4.970502, 0.272878, 6.598736], [7.333304, -1.476264, 6.21896], [3.889496, 8.363022, 6.545978], [6.248491, 6.702391, 6.577674], [8.478044, 4.870683, 6.572523]]}}], "run_times": ["r²SCAN equation of state in the DFT code (1 atoms): 14 s on 16 vCPUs (Intel Xeon).", "vibrations with the learned potential PET-OMat (108 atoms): 68 s on 16 vCPUs (Intel Xeon).", "search for sites, and vibrations, with the learned potential PET-OMat, 4 runs (96 to 108 atoms): 92 to 294 s each on 16 vCPUs (AMD EPYC, Intel Xeon).", "r²SCAN relaxation, 7 runs (96 to 108 atoms): 114 to 602 s each on 16 vCPUs (AMD EPYC, Intel Xeon).", "search for the boundary's structure with the learned potential PET-OMat, 3 runs (96 to 100 atoms): 54 to 71 s each on 16 vCPUs (AMD EPYC, Intel Xeon).", "r²SCAN relaxation, 7 runs (96 to 100 atoms): 173 to 553 s each on 60 vCPUs (AMD EPYC)."]}